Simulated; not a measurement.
{"material": "Tc in W at 400 K", "family": "solutes at the grain boundaries of liners, plugs and other chip metals", "design": {"metal": "W", "solute": "Tc", "kelvin": 400}, "subject": "A solute's segregation to high-angle grain boundaries of a metal", "method": "The DFT code: r²SCAN with PAW at 420 eV and Gaussian smearing of 0.2 eV, extrapolated to none, with spin where the host is Co, and a starting spin on solutes that may keep one. One solute lies in a crystal of 96 to 128 atoms, or at one of three high-angle boundaries in a periodic bicrystal of 80 to 112. The learned potential PET-OMat (or PET-MAD, for Ti, and for O and F in Co, Mo and W) picks up to four sites at each, and DFT relaxes them. The boundaries' widths, the harmonic vibrations and the thermal expansion come from such a potential. White and Coghlan's isotherm combines the sites. Each energy is corrected, from DFT's stress, for the strain that the cell would release if the grain could swell or the boundary widen. The boundary's stiffness is the potential's.", "check_against_measurements": {"summary": "No usable free energy of one solute was found measured in any of these metals, so the checks are on others. On fourteen pairs in Cu, Ni, Al, Pt and Nb, the change between two solutes was 0.28 eV off, against 0.46 for predicting no change, and on ten in Fe it was 0.55 against 0.35, mostly since P and S were 1.1 and 0.7 eV too strong, with nearly every large change in the right direction. The measured values were about 0.6 of ours, so the error grows with the strength. Four pairs in hcp metals were checked, which is too few for a verdict. Ca and Y in Mg (−0.37 and −0.25 eV) were near the −0.32 and −0.27 that we derived from single boundaries' profiles (Mouhib 2024, whose own value from the peak is about −0.16, and Robson 2016). Co and Cr in Zr were too strong by 1.2 and 0.5 eV, against tracer diffusion's −0.07 and 0 (Corvalán Moya 2007), and the cause is unchecked. In an as-grown Ru film, which needn't be at equilibrium, one impurity that segregates in our calculation wasn't enriched at the boundaries (Wang and co-workers). Nothing checks the deepest site or the added volume, and the clean boundaries' energies, which the reports print, failed a check against hot metals, by threefold in W and Mo.", "properties": {"free energy of segregation to the boundaries": {"bar": "unchecked", "least_change_taken_as_resolved": "0.7 eV"}}, "failed": {"a clean boundary's energy": "an error in a change of 0.60 in the logarithm, against a bar of 0.30 and 0.50 for predicting no change"}}, "limits": "Three ordered boundaries stand for a polycrystal's. The sites fill independently, so solutes neither attract nor repel one another, beyond their own images 5 to 10 Å away. Whether the solute would dissolve or precipitate isn't tested. A site is set aside if the boundary rebuilds around it and stays so without the solute. In the small cell one grain can slide about 1 Å towards a solute. Such sites are kept, and their number is rough. A solute with no preference comes out near −0.05 eV, since the sites that are counted can make several monolayers. The boundaries in Ti, hcp Co and Au include twins or other boundaries of low energy, since some that are more general rebuild in the potential. r²SCAN in the DFT code gives hcp Co a fault of −75 mJ/m², against a measured 27 (Korner 1983), and magnetises Pd, which is held nonmagnetic here. The causes are unchecked. A solute with spin starts from one state in each cell, and no lower one is sought. In test cells of non-magnetic metals, of which only Cu's had a grain boundary, other starts lowered none by more than 0.13 eV, except Co in Au (0.7 eV). At the twist boundaries of Ti and hcp Co, the k-mesh lacks some of the cell's symmetry along its long axis, which the DFT code may warn of. The effect wasn't measured.", "values": [{"property": "volume that one dissolved atom adds", "value": -1.473, "unit": "Å³"}, {"property": "free energy of segregation to the boundaries", "value": -0.712, "unit": "eV"}, {"property": "segregation energy at the deepest site that was calculated", "value": -0.903, "unit": "eV"}], "free_energy_of_segregation_eV_by_kelvin": {"400": -0.712, "500": -0.697, "600": -0.682, "700": -0.668, "800": -0.655, "900": -0.643}, "report": "W is bcc here, with a = 3.169 Å and a bulk modulus of 320 GPa.\nIn the grain, Tc (in place of one W, 14 neighbours at 2.74–3.16 Å and the next at 4.48) changes the volume by -1.47 Å³, or -9% of one W atom's. The learned potential PET-OMat relaxed that cell, and r²SCAN's forces on it were too small to ask for a further step.\nThe energy to move one Tc from the grain to each site, without vibrations, so that a negative one attracts it. The learned potential PET-OMat picked and first relaxed these sites, and r²SCAN in the DFT code relaxed them further wherever its forces asked for that. A site's number names a place in that clean boundary, and is the same for every solute in this metal. Its count can take in other sites that are nearly alike.\n  Σ3(111) tilt, clean 2.58 J/m² at 0 K:\n    -0.77 eV, counted as 11.5 sites/nm² (in place of one W, 0.1 Å from site 1, with like sites only 2.49 Å apart, 11 neighbours at 2.47–3.02 Å and the next at 4.18)\n    -0.42 eV, counted as 11.5 sites/nm² (in place of one W, 0.0 Å from site 2, 13 neighbours at 2.67–3.28 Å and the next at 4.00)\n    -0.38 eV, counted as 5.7 sites/nm² (in place of one W, 0.0 Å from site 3, 14 neighbours at 2.86–3.27 Å and the next at 4.48)\n  Σ5(310) tilt, clean 2.38 J/m² at 0 K:\n    -0.55 eV, counted as 12.6 sites/nm² (in place of one W, 0.0 Å from site 1, with like sites only 2.57 Å apart, 13 neighbours at 2.53–3.52 Å and the next at 4.08)\n    -0.32 eV, counted as 12.6 sites/nm² (in place of one W, 0.0 Å from site 3, 13 neighbours at 2.66–3.18 Å and the next at 4.09)\n    -0.31 eV, counted as 6.3 sites/nm² (in place of one W, 0.0 Å from site 2, 14 neighbours at 2.65–3.35 Å and the next at 4.25)\n  Σ5(210) tilt, clean 2.93 J/m² at 0 K:\n    -0.90 eV, counted as 4.5 sites/nm² (in place of one W, 0.1 Å from site 2, 12 neighbours at 2.52–3.19 Å and the next at 4.09)\n    -0.76 eV, counted as 4.5 sites/nm² (in place of one W, 0.1 Å from site 1, 12 neighbours at 2.48–3.19 Å and the next at 4.06)\n    -0.65 eV, counted as 4.5 sites/nm² (in place of one W, 0.0 Å from site 4, 12 neighbours at 2.48–3.20 Å and the next at 4.05)\n    Sites set aside, since the metal stayed rebuilt in the potential once the solute was gone: 1.\nTo the three boundaries together, at 400 K and a quarter of a monolayer, the free energy of segregation is -0.71 eV. It would be -0.74 without the vibrations and thermal expansion, which are the learned potential's, on the structures that it relaxed.\nThe isotherm gives every solute a lone atom's energy, even on neighbouring sites. If only every second one could fill where like sites are marked as close, and no site but those listed, the free energy would be -0.68 eV.", "cells": [{"cell": "clean grain", "k_mesh": [6, 6, 6], "energy_eV": -1330853.9643856292, "stress_GPa": [[0.0317, 0.0, -0.0], [0.0, 0.0317, 0.0], [-0.0, 0.0, 0.0317]], "total_site_moment_bohr_magnetons": 0.0, "start_made_by": "the ideal lattice", "start_angstrom": {"symbols": ["W", "W", "W", "W", "W", "W", "W", "W", "W", "W", "W", "W", "W", "W", "W", "W", "W", "W", "W", "W", "W", "W", "W", "W", "W", "W", "W", "W", "W", "W", "W", "W", "W", "W", "W", "W", "W", "W", "W", "W", "W", "W", "W", "W", "W", "W", "W", "W", "W", "W", "W", "W", "W", "W", "W", "W", "W", "W", "W", "W", "W", "W", "W", "W", "W", "W", "W", "W", "W", "W", "W", "W", "W", "W", "W", "W", "W", "W", "W", "W", "W", "W", "W", "W", "W", "W", "W", "W", "W", "W", "W", "W", "W", "W", "W", "W", "W", "W", "W", "W", "W", "W", "W", "W", "W", "W", "W", "W", "W", "W", "W", "W", "W", "W", "W", "W", "W", "W", "W", "W", "W", "W", "W", "W", "W", "W", "W", "W"], "cell": [[12.6752, 0.0, 0.0], [0.0, 12.6752, 0.0], [0.0, 0.0, 12.6752]], "positions": [[0.0, 0.0, 0.0], [1.5844, 1.5844, 1.5844], [0.0, 0.0, 3.1688], [1.5844, 1.5844, 4.7532], [0.0, 0.0, 6.3376], [1.5844, 1.5844, 7.922], [0.0, 0.0, 9.5064], [1.5844, 1.5844, 11.0908], [0.0, 3.1688, 0.0], [1.5844, 4.7532, 1.5844], [0.0, 3.1688, 3.1688], [1.5844, 4.7532, 4.7532], [0.0, 3.1688, 6.3376], [1.5844, 4.7532, 7.922], [0.0, 3.1688, 9.5064], [1.5844, 4.7532, 11.0908], [0.0, 6.3376, 0.0], [1.5844, 7.922, 1.5844], [0.0, 6.3376, 3.1688], [1.5844, 7.922, 4.7532], [0.0, 6.3376, 6.3376], [1.5844, 7.922, 7.922], [0.0, 6.3376, 9.5064], [1.5844, 7.922, 11.0908], [0.0, 9.5064, 0.0], [1.5844, 11.0908, 1.5844], [0.0, 9.5064, 3.1688], [1.5844, 11.0908, 4.7532], [0.0, 9.5064, 6.3376], [1.5844, 11.0908, 7.922], [0.0, 9.5064, 9.5064], [1.5844, 11.0908, 11.0908], [3.1688, 0.0, 0.0], [4.7532, 1.5844, 1.5844], [3.1688, 0.0, 3.1688], [4.7532, 1.5844, 4.7532], [3.1688, 0.0, 6.3376], [4.7532, 1.5844, 7.922], [3.1688, 0.0, 9.5064], [4.7532, 1.5844, 11.0908], [3.1688, 3.1688, 0.0], [4.7532, 4.7532, 1.5844], [3.1688, 3.1688, 3.1688], [4.7532, 4.7532, 4.7532], [3.1688, 3.1688, 6.3376], [4.7532, 4.7532, 7.922], [3.1688, 3.1688, 9.5064], [4.7532, 4.7532, 11.0908], [3.1688, 6.3376, 0.0], [4.7532, 7.922, 1.5844], [3.1688, 6.3376, 3.1688], [4.7532, 7.922, 4.7532], [3.1688, 6.3376, 6.3376], [4.7532, 7.922, 7.922], [3.1688, 6.3376, 9.5064], [4.7532, 7.922, 11.0908], [3.1688, 9.5064, 0.0], [4.7532, 11.0908, 1.5844], [3.1688, 9.5064, 3.1688], [4.7532, 11.0908, 4.7532], [3.1688, 9.5064, 6.3376], [4.7532, 11.0908, 7.922], [3.1688, 9.5064, 9.5064], [4.7532, 11.0908, 11.0908], [6.3376, 0.0, 0.0], [7.922, 1.5844, 1.5844], [6.3376, 0.0, 3.1688], [7.922, 1.5844, 4.7532], [6.3376, 0.0, 6.3376], [7.922, 1.5844, 7.922], [6.3376, 0.0, 9.5064], [7.922, 1.5844, 11.0908], [6.3376, 3.1688, 0.0], [7.922, 4.7532, 1.5844], [6.3376, 3.1688, 3.1688], [7.922, 4.7532, 4.7532], [6.3376, 3.1688, 6.3376], [7.922, 4.7532, 7.922], [6.3376, 3.1688, 9.5064], [7.922, 4.7532, 11.0908], [6.3376, 6.3376, 0.0], [7.922, 7.922, 1.5844], [6.3376, 6.3376, 3.1688], [7.922, 7.922, 4.7532], [6.3376, 6.3376, 6.3376], [7.922, 7.922, 7.922], [6.3376, 6.3376, 9.5064], [7.922, 7.922, 11.0908], [6.3376, 9.5064, 0.0], [7.922, 11.0908, 1.5844], [6.3376, 9.5064, 3.1688], [7.922, 11.0908, 4.7532], [6.3376, 9.5064, 6.3376], [7.922, 11.0908, 7.922], [6.3376, 9.5064, 9.5064], [7.922, 11.0908, 11.0908], [9.5064, 0.0, 0.0], [11.0908, 1.5844, 1.5844], [9.5064, 0.0, 3.1688], [11.0908, 1.5844, 4.7532], [9.5064, 0.0, 6.3376], [11.0908, 1.5844, 7.922], [9.5064, 0.0, 9.5064], [11.0908, 1.5844, 11.0908], [9.5064, 3.1688, 0.0], [11.0908, 4.7532, 1.5844], [9.5064, 3.1688, 3.1688], [11.0908, 4.7532, 4.7532], [9.5064, 3.1688, 6.3376], [11.0908, 4.7532, 7.922], [9.5064, 3.1688, 9.5064], [11.0908, 4.7532, 11.0908], [9.5064, 6.3376, 0.0], [11.0908, 7.922, 1.5844], [9.5064, 6.3376, 3.1688], [11.0908, 7.922, 4.7532], [9.5064, 6.3376, 6.3376], [11.0908, 7.922, 7.922], [9.5064, 6.3376, 9.5064], [11.0908, 7.922, 11.0908], [9.5064, 9.5064, 0.0], [11.0908, 11.0908, 1.5844], [9.5064, 9.5064, 3.1688], [11.0908, 11.0908, 4.7532], [9.5064, 9.5064, 6.3376], [11.0908, 11.0908, 7.922], [9.5064, 9.5064, 9.5064], [11.0908, 11.0908, 11.0908]]}, "relaxed_by_dft_angstrom": {"symbols": ["W", "W", "W", "W", "W", "W", "W", "W", "W", "W", "W", "W", "W", "W", "W", "W", "W", "W", "W", "W", "W", "W", "W", "W", "W", "W", "W", "W", "W", "W", "W", "W", "W", "W", "W", "W", "W", "W", "W", "W", "W", "W", "W", "W", "W", "W", "W", "W", "W", "W", "W", "W", "W", "W", "W", "W", "W", "W", "W", "W", "W", "W", "W", "W", "W", "W", "W", "W", "W", "W", "W", "W", "W", "W", "W", "W", "W", "W", "W", "W", "W", "W", "W", "W", "W", "W", "W", "W", "W", "W", "W", "W", "W", "W", "W", "W", "W", "W", "W", "W", "W", "W", "W", "W", "W", "W", "W", "W", "W", "W", "W", "W", "W", "W", "W", "W", "W", "W", "W", "W", "W", "W", "W", "W", "W", "W", "W", "W"], "cell": [[12.6752, 0.0, 0.0], [0.0, 12.6752, 0.0], [0.0, 0.0, 12.6752]], "positions": [[-0.0, -0.0, -0.0], [1.5844, 1.5844, 1.5844], [-0.0, -0.0, 3.1688], [1.5844, 1.5844, 4.7532], [-0.0, -0.0, 6.3376], [1.5844, 1.5844, 7.922], [-0.0, -0.0, 9.5064], [1.5844, 1.5844, 11.0908], [-0.0, 3.1688, -0.0], [1.5844, 4.7532, 1.5844], [-0.0, 3.1688, 3.1688], [1.5844, 4.7532, 4.7532], [-0.0, 3.1688, 6.3376], [1.5844, 4.7532, 7.922], [-0.0, 3.1688, 9.5064], [1.5844, 4.7532, 11.0908], [-0.0, 6.3376, -0.0], [1.5844, 7.922, 1.5844], [-0.0, 6.3376, 3.1688], [1.5844, 7.922, 4.7532], [-0.0, 6.3376, 6.3376], [1.5844, 7.922, 7.922], [-0.0, 6.3376, 9.5064], [1.5844, 7.922, 11.0908], [-0.0, 9.5064, -0.0], [1.5844, 11.0908, 1.5844], [-0.0, 9.5064, 3.1688], [1.5844, 11.0908, 4.7532], [-0.0, 9.5064, 6.3376], [1.5844, 11.0908, 7.922], [-0.0, 9.5064, 9.5064], [1.5844, 11.0908, 11.0908], [3.1688, -0.0, -0.0], [4.7532, 1.5844, 1.5844], [3.1688, -0.0, 3.1688], [4.7532, 1.5844, 4.7532], [3.1688, -0.0, 6.3376], [4.7532, 1.5844, 7.922], [3.1688, -0.0, 9.5064], [4.7532, 1.5844, 11.0908], [3.1688, 3.1688, -0.0], [4.7532, 4.7532, 1.5844], [3.1688, 3.1688, 3.1688], [4.7532, 4.7532, 4.7532], [3.1688, 3.1688, 6.3376], [4.7532, 4.7532, 7.922], [3.1688, 3.1688, 9.5064], [4.7532, 4.7532, 11.0908], [3.1688, 6.3376, -0.0], [4.7532, 7.922, 1.5844], [3.1688, 6.3376, 3.1688], [4.7532, 7.922, 4.7532], [3.1688, 6.3376, 6.3376], [4.7532, 7.922, 7.922], [3.1688, 6.3376, 9.5064], [4.7532, 7.922, 11.0908], [3.1688, 9.5064, -0.0], [4.7532, 11.0908, 1.5844], [3.1688, 9.5064, 3.1688], [4.7532, 11.0908, 4.7532], [3.1688, 9.5064, 6.3376], [4.7532, 11.0908, 7.922], [3.1688, 9.5064, 9.5064], [4.7532, 11.0908, 11.0908], [6.3376, -0.0, -0.0], [7.922, 1.5844, 1.5844], [6.3376, -0.0, 3.1688], [7.922, 1.5844, 4.7532], [6.3376, -0.0, 6.3376], [7.922, 1.5844, 7.922], [6.3376, -0.0, 9.5064], [7.922, 1.5844, 11.0908], [6.3376, 3.1688, -0.0], [7.922, 4.7532, 1.5844], [6.3376, 3.1688, 3.1688], [7.922, 4.7532, 4.7532], [6.3376, 3.1688, 6.3376], [7.922, 4.7532, 7.922], [6.3376, 3.1688, 9.5064], [7.922, 4.7532, 11.0908], [6.3376, 6.3376, -0.0], [7.922, 7.922, 1.5844], [6.3376, 6.3376, 3.1688], [7.922, 7.922, 4.7532], [6.3376, 6.3376, 6.3376], [7.922, 7.922, 7.922], [6.3376, 6.3376, 9.5064], [7.922, 7.922, 11.0908], [6.3376, 9.5064, -0.0], [7.922, 11.0908, 1.5844], [6.3376, 9.5064, 3.1688], [7.922, 11.0908, 4.7532], [6.3376, 9.5064, 6.3376], [7.922, 11.0908, 7.922], [6.3376, 9.5064, 9.5064], [7.922, 11.0908, 11.0908], [9.5064, -0.0, -0.0], [11.0908, 1.5844, 1.5844], [9.5064, -0.0, 3.1688], [11.0908, 1.5844, 4.7532], [9.5064, -0.0, 6.3376], [11.0908, 1.5844, 7.922], [9.5064, -0.0, 9.5064], [11.0908, 1.5844, 11.0908], [9.5064, 3.1688, -0.0], [11.0908, 4.7532, 1.5844], [9.5064, 3.1688, 3.1688], [11.0908, 4.7532, 4.7532], [9.5064, 3.1688, 6.3376], [11.0908, 4.7532, 7.922], [9.5064, 3.1688, 9.5064], [11.0908, 4.7532, 11.0908], [9.5064, 6.3376, -0.0], [11.0908, 7.922, 1.5844], [9.5064, 6.3376, 3.1688], [11.0908, 7.922, 4.7532], [9.5064, 6.3376, 6.3376], [11.0908, 7.922, 7.922], [9.5064, 6.3376, 9.5064], [11.0908, 7.922, 11.0908], [9.5064, 9.5064, -0.0], [11.0908, 11.0908, 1.5844], [9.5064, 9.5064, 3.1688], [11.0908, 11.0908, 4.7532], [9.5064, 9.5064, 6.3376], [11.0908, 11.0908, 7.922], [9.5064, 9.5064, 9.5064], [11.0908, 11.0908, 11.0908]]}}, {"cell": "grain with one Tc", "site": "in place of one W, 14 neighbours at 2.74–3.16 Å and the next at 4.48", "energy_from_the_grain_eV": 0.0, "k_mesh": [6, 6, 6], "energy_eV": -1325866.0221634768, "stress_GPa": [[0.2631, 0.0, 0.0], [0.0, 0.2631, -0.0], [0.0, -0.0, 0.2631]], "total_site_moment_bohr_magnetons": 0.0, "start_made_by": "relaxation in the learned potential PET-OMat", "start_angstrom": {"symbols": ["Tc", "W", "W", "W", "W", "W", "W", "W", "W", "W", "W", "W", "W", "W", "W", "W", "W", "W", "W", "W", "W", "W", "W", "W", "W", "W", "W", "W", "W", "W", "W", "W", "W", "W", "W", "W", "W", "W", "W", "W", "W", "W", "W", "W", "W", "W", "W", "W", "W", "W", "W", "W", "W", "W", "W", "W", "W", "W", "W", "W", "W", "W", "W", "W", "W", "W", "W", "W", "W", "W", "W", "W", "W", "W", "W", "W", "W", "W", "W", "W", "W", "W", "W", "W", "W", "W", "W", "W", "W", "W", "W", "W", "W", "W", "W", "W", "W", "W", "W", "W", "W", "W", "W", "W", "W", "W", "W", "W", "W", "W", "W", "W", "W", "W", "W", "W", "W", "W", "W", "W", "W", "W", "W", "W", "W", "W", "W", "W"], "cell": [[12.6752, 0.0, 0.0], [0.0, 12.6752, 0.0], [0.0, 0.0, 12.6752]], "positions": [[0.000457, 0.001355, 0.004553], [1.583894, 1.584792, 1.587989], [0.000457, 0.001355, 3.163644], [1.584374, 1.585272, 4.75663], [0.000457, 0.001355, 6.342153], [1.584374, 1.585272, 7.927675], [0.000457, 0.001355, 9.520661], [1.583894, 1.584792, 11.096316], [0.000457, 3.160447, 0.004553], [1.584374, 4.753433, 1.58847], [0.000457, 3.167005, 3.170202], [1.58441, 4.753988, 4.757186], [0.000457, 3.169254, 6.342153], [1.58441, 4.753988, 7.92712], [0.000457, 3.167005, 9.514104], [1.584374, 4.753433, 11.095836], [0.000457, 6.338955, 0.004553], [1.584374, 7.924478, 1.58847], [0.000457, 6.338955, 3.172452], [1.58441, 7.923922, 4.757186], [0.000457, 6.338955, 6.342153], [1.58441, 7.923922, 7.92712], [0.000457, 6.338955, 9.511854], [1.584374, 7.924478, 11.095836], [0.000457, 9.517464, 0.004553], [1.583894, 11.093119, 1.587989], [0.000457, 9.510906, 3.170202], [1.584374, 11.092638, 4.75663], [0.000457, 9.508656, 6.342153], [1.584374, 11.092638, 7.927675], [0.000457, 9.510906, 9.514104], [1.583894, 11.093119, 11.096316], [3.159548, 0.001355, 0.004553], [4.752535, 1.585272, 1.58847], [3.166106, 0.001355, 3.170202], [4.75309, 1.585308, 4.757186], [3.168356, 0.001355, 6.342153], [4.75309, 1.585308, 7.92712], [3.166106, 0.001355, 9.514104], [4.752535, 1.585272, 11.095836], [3.166106, 3.167005, 0.004553], [4.75309, 4.753988, 1.588506], [3.169345, 3.170243, 3.17344], [4.753303, 4.754201, 4.757398], [3.169235, 3.170133, 6.342153], [4.753303, 4.754201, 7.926907], [3.169345, 3.170243, 9.510865], [4.75309, 4.753988, 11.0958], [3.168356, 6.338955, 0.004553], [4.75309, 7.923922, 1.588506], [3.169235, 6.338955, 3.173331], [4.753303, 7.92371, 4.757398], [3.169175, 6.338955, 6.342153], [4.753303, 7.92371, 7.926907], [3.169235, 6.338955, 9.510975], [4.75309, 7.923922, 11.0958], [3.166106, 9.510906, 0.004553], [4.752535, 11.092638, 1.58847], [3.169345, 9.507668, 3.17344], [4.75309, 11.092603, 4.757186], [3.169235, 9.507777, 6.342153], [4.75309, 11.092603, 7.92712], [3.169345, 9.507668, 9.510865], [4.752535, 11.092638, 11.095836], [6.338057, 0.001355, 0.004553], [7.92358, 1.585272, 1.58847], [6.338057, 0.001355, 3.172452], [7.923024, 1.585308, 4.757186], [6.338057, 0.001355, 6.342153], [7.923024, 1.585308, 7.92712], [6.338057, 0.001355, 9.511854], [7.92358, 1.585272, 11.095836], [6.338057, 3.169254, 0.004553], [7.923024, 4.753988, 1.588506], [6.338057, 3.170133, 3.173331], [7.922812, 4.754201, 4.757398], [6.338057, 3.170074, 6.342153], [7.922812, 4.754201, 7.926907], [6.338057, 3.170133, 9.510975], [7.923024, 4.753988, 11.0958], [6.338057, 6.338955, 0.004553], [7.923024, 7.923922, 1.588506], [6.338057, 6.338955, 3.173271], [7.922812, 7.92371, 4.757398], [6.338057, 6.338955, 6.342153], [7.922812, 7.92371, 7.926907], [6.338057, 6.338955, 9.511035], [7.923024, 7.923922, 11.0958], [6.338057, 9.508656, 0.004553], [7.92358, 11.092638, 1.58847], [6.338057, 9.507777, 3.173331], [7.923024, 11.092603, 4.757186], [6.338057, 9.507837, 6.342153], [7.923024, 11.092603, 7.92712], [6.338057, 9.507777, 9.510975], [7.92358, 11.092638, 11.095836], [9.516566, 0.001355, 0.004553], [11.092221, 1.584792, 1.587989], [9.510008, 0.001355, 3.170202], [11.09174, 1.585272, 4.75663], [9.507758, 0.001355, 6.342153], [11.09174, 1.585272, 7.927675], [9.510008, 0.001355, 9.514104], [11.092221, 1.584792, 11.096316], [9.510008, 3.167005, 0.004553], [11.09174, 4.753433, 1.58847], [9.50677, 3.170243, 3.17344], [11.091704, 4.753988, 4.757186], [9.506879, 3.170133, 6.342153], [11.091704, 4.753988, 7.92712], [9.50677, 3.170243, 9.510865], [11.09174, 4.753433, 11.095836], [9.507758, 6.338955, 0.004553], [11.09174, 7.924478, 1.58847], [9.506879, 6.338955, 3.173331], [11.091704, 7.923922, 4.757186], [9.506939, 6.338955, 6.342153], [11.091704, 7.923922, 7.92712], [9.506879, 6.338955, 9.510975], [11.09174, 7.924478, 11.095836], [9.510008, 9.510906, 0.004553], [11.092221, 11.093119, 1.587989], [9.50677, 9.507668, 3.17344], [11.09174, 11.092638, 4.75663], [9.506879, 9.507777, 6.342153], [11.09174, 11.092638, 7.927675], [9.50677, 9.507668, 9.510865], [11.092221, 11.093119, 11.096316]]}, "relaxed_by_dft_angstrom": {"symbols": ["Tc", "W", "W", "W", "W", "W", "W", "W", "W", "W", "W", "W", "W", "W", "W", "W", "W", "W", "W", "W", "W", "W", "W", "W", "W", "W", "W", "W", "W", "W", "W", "W", "W", "W", "W", "W", "W", "W", "W", "W", "W", "W", "W", "W", "W", "W", "W", "W", "W", "W", "W", "W", "W", "W", "W", "W", "W", "W", "W", "W", "W", "W", "W", "W", "W", "W", "W", "W", "W", "W", "W", "W", "W", "W", "W", "W", "W", "W", "W", "W", "W", "W", "W", "W", "W", "W", "W", "W", "W", "W", "W", "W", "W", "W", "W", "W", "W", "W", "W", "W", "W", "W", "W", "W", "W", "W", "W", "W", "W", "W", "W", "W", "W", "W", "W", "W", "W", "W", "W", "W", "W", "W", "W", "W", "W", "W", "W", "W"], "cell": [[12.6752, 0.0, 0.0], [0.0, 12.6752, 0.0], [0.0, 0.0, 12.6752]], "positions": [[0.000457, 0.001355, 0.004553], [1.583894, 1.584792, 1.587989], [0.000457, 0.001355, 3.163644], [1.584374, 1.585272, 4.75663], [0.000457, 0.001355, 6.342153], [1.584374, 1.585272, 7.927675], [0.000457, 0.001355, 9.520662], [1.583894, 1.584792, 11.096316], [0.000457, 3.160447, 0.004553], [1.584374, 4.753433, 1.58847], [0.000457, 3.167004, 3.170202], [1.58441, 4.753988, 4.757186], [0.000457, 3.169254, 6.342153], [1.58441, 4.753988, 7.92712], [0.000457, 3.167004, 9.514104], [1.584374, 4.753433, 11.095836], [0.000457, 6.338955, 0.004553], [1.584374, 7.924478, 1.58847], [0.000457, 6.338955, 3.172452], [1.58441, 7.923922, 4.757186], [0.000457, 6.338955, 6.342153], [1.58441, 7.923922, 7.92712], [0.000457, 6.338955, 9.511854], [1.584374, 7.924478, 11.095836], [0.000457, 9.517464, 0.004553], [1.583894, 11.093119, 1.587989], [0.000457, 9.510906, 3.170202], [1.584374, 11.092638, 4.75663], [0.000457, 9.508656, 6.342153], [1.584374, 11.092638, 7.927675], [0.000457, 9.510906, 9.514104], [1.583894, 11.093119, 11.096316], [3.159548, 0.001355, 0.004553], [4.752535, 1.585272, 1.58847], [3.166106, 0.001355, 3.170202], [4.75309, 1.585308, 4.757186], [3.168356, 0.001355, 6.342153], [4.75309, 1.585308, 7.92712], [3.166106, 0.001355, 9.514104], [4.752535, 1.585272, 11.095836], [3.166106, 3.167004, 0.004553], [4.75309, 4.753988, 1.588506], [3.169345, 3.170243, 3.17344], [4.753303, 4.754201, 4.757398], [3.169235, 3.170133, 6.342153], [4.753303, 4.754201, 7.926907], [3.169345, 3.170243, 9.510865], [4.75309, 4.753988, 11.0958], [3.168356, 6.338955, 0.004553], [4.75309, 7.923922, 1.588506], [3.169235, 6.338955, 3.173331], [4.753303, 7.92371, 4.757398], [3.169175, 6.338955, 6.342153], [4.753303, 7.92371, 7.926907], [3.169235, 6.338955, 9.510975], [4.75309, 7.923922, 11.0958], [3.166106, 9.510906, 0.004553], [4.752535, 11.092638, 1.58847], [3.169345, 9.507668, 3.17344], [4.75309, 11.092602, 4.757186], [3.169235, 9.507777, 6.342153], [4.75309, 11.092602, 7.92712], [3.169345, 9.507668, 9.510865], [4.752535, 11.092638, 11.095836], [6.338057, 0.001355, 0.004553], [7.92358, 1.585272, 1.58847], [6.338057, 0.001355, 3.172452], [7.923024, 1.585308, 4.757186], [6.338057, 0.001355, 6.342153], [7.923024, 1.585308, 7.92712], [6.338057, 0.001355, 9.511854], [7.92358, 1.585272, 11.095836], [6.338057, 3.169254, 0.004553], [7.923024, 4.753988, 1.588506], [6.338057, 3.170133, 3.173331], [7.922812, 4.754201, 4.757398], [6.338057, 3.170073, 6.342153], [7.922812, 4.754201, 7.926907], [6.338057, 3.170133, 9.510975], [7.923024, 4.753988, 11.0958], [6.338057, 6.338955, 0.004553], [7.923024, 7.923922, 1.588506], [6.338057, 6.338955, 3.173271], [7.922812, 7.92371, 4.757398], [6.338057, 6.338955, 6.342153], [7.922812, 7.92371, 7.926907], [6.338057, 6.338955, 9.511035], [7.923024, 7.923922, 11.0958], [6.338057, 9.508656, 0.004553], [7.92358, 11.092638, 1.58847], [6.338057, 9.507777, 3.173331], [7.923024, 11.092602, 4.757186], [6.338057, 9.507837, 6.342153], [7.923024, 11.092602, 7.92712], [6.338057, 9.507777, 9.510975], [7.92358, 11.092638, 11.095836], [9.516566, 0.001355, 0.004553], [11.092221, 1.584792, 1.587989], [9.510008, 0.001355, 3.170202], [11.09174, 1.585272, 4.75663], [9.507758, 0.001355, 6.342153], [11.09174, 1.585272, 7.927675], [9.510008, 0.001355, 9.514104], [11.092221, 1.584792, 11.096316], [9.510008, 3.167004, 0.004553], [11.09174, 4.753433, 1.58847], [9.50677, 3.170243, 3.17344], [11.091704, 4.753988, 4.757186], [9.506879, 3.170133, 6.342153], [11.091704, 4.753988, 7.92712], [9.50677, 3.170243, 9.510865], [11.09174, 4.753433, 11.095836], [9.507758, 6.338955, 0.004553], [11.09174, 7.924478, 1.58847], [9.506879, 6.338955, 3.173331], [11.091704, 7.923922, 4.757186], [9.506939, 6.338955, 6.342153], [11.091704, 7.923922, 7.92712], [9.506879, 6.338955, 9.510975], [11.09174, 7.924478, 11.095836], [9.510008, 9.510906, 0.004553], [11.092221, 11.093119, 1.587989], [9.50677, 9.507668, 3.17344], [11.09174, 11.092638, 4.75663], [9.506879, 9.507777, 6.342153], [11.09174, 11.092638, 7.927675], [9.50677, 9.507668, 9.510865], [11.092221, 11.093119, 11.096316]]}}, {"cell": "clean Σ3(111) tilt boundary", "k_mesh": [5, 5, 2], "energy_eV": -998118.0298213629, "stress_GPa": [[3.2011, 0.0045, -0.0], [0.0045, 3.2063, 0.0], [-0.0, 0.0, 0.6049]], "total_site_moment_bohr_magnetons": 0.0, "start_made_by": "relaxation in the learned potential PET-OMat", "start_angstrom": {"symbols": ["W", "W", "W", "W", "W", "W", "W", "W", "W", "W", "W", "W", "W", "W", "W", "W", "W", "W", "W", "W", "W", "W", "W", "W", "W", "W", "W", "W", "W", "W", "W", "W", "W", "W", "W", "W", "W", "W", "W", "W", "W", "W", "W", "W", "W", "W", "W", "W", "W", "W", "W", "W", "W", "W", "W", "W", "W", "W", "W", "W", "W", "W", "W", "W", "W", "W", "W", "W", "W", "W", "W", "W", "W", "W", "W", "W", "W", "W", "W", "W", "W", "W", "W", "W", "W", "W", "W", "W", "W", "W", "W", "W", "W", "W", "W", "W"], "cell": [[8.96272, -0.0, -0.0], [4.48136, 7.761943, -0.0], [-2.24068, 1.293657, 22.683283]], "positions": [[3.373783, 1.951391, 17.48035], [5.614534, 3.245007, 18.725477], [7.855053, 4.538757, 19.48855], [3.374066, 1.951228, 20.377689], [5.614447, 3.245057, 21.345914], [7.854928, 4.538829, 22.229298], [1.132801, 0.657908, 0.478503], [3.373283, 1.95168, 1.361887], [5.613664, 3.245509, 2.330112], [1.132676, 0.65798, 3.219251], [3.373195, 1.95173, 3.982324], [5.613946, 3.245346, 5.227451], [5.614208, 3.245195, 16.236951], [3.373164, 4.539063, 15.473301], [3.37325, 1.951699, 14.583852], [5.613972, 3.245331, 13.614098], [3.37338, 4.538938, 12.741907], [3.373524, 1.95154, 11.819066], [5.614205, 3.245197, 10.888735], [1.132989, 0.657799, 9.965894], [3.373757, 1.951406, 9.093703], [5.614479, 3.245039, 8.123949], [1.133206, 0.657674, 7.2345], [3.373521, 1.951542, 6.47085], [5.614463, 5.832362, 17.48035], [7.855214, 7.125979, 18.725477], [10.095733, 8.419729, 19.48855], [5.614745, 5.832199, 20.377689], [7.855127, 7.126029, 21.345914], [10.095608, 8.419801, 22.229298], [3.373481, 4.538879, 0.478503], [5.613963, 5.832651, 1.361887], [7.854344, 7.126481, 2.330112], [3.373356, 4.538952, 3.219251], [5.613875, 5.832702, 3.982324], [7.854626, 7.126318, 5.227451], [7.854888, 7.126167, 16.236951], [5.613844, 8.420034, 15.473301], [5.61393, 5.83267, 14.583852], [7.854652, 7.126303, 13.614098], [5.61406, 8.419909, 12.741907], [5.614204, 5.832512, 11.819066], [7.854885, 7.126169, 10.888735], [3.373669, 4.538771, 9.965894], [5.614437, 5.832377, 9.093703], [7.855159, 7.12601, 8.123949], [3.373886, 4.538646, 7.2345], [5.614201, 5.832514, 6.47085], [-1.107577, 1.951391, 17.48035], [1.133174, 3.245007, 18.725477], [3.373693, 4.538757, 19.48855], [-1.107294, 1.951228, 20.377689], [1.133087, 3.245057, 21.345914], [3.373568, 4.538829, 22.229298], [5.614161, 0.657908, 0.478503], [7.854642, 1.95168, 1.361887], [10.095024, 3.245509, 2.330112], [5.614036, 0.65798, 3.219251], [7.854555, 1.95173, 3.982324], [10.095306, 3.245346, 5.227451], [1.132848, 3.245195, 16.236951], [7.854524, 4.539063, 15.473301], [7.85461, 1.951699, 14.583852], [1.132612, 3.245331, 13.614098], [7.85474, 4.538938, 12.741907], [7.854884, 1.95154, 11.819066], [1.132845, 3.245197, 10.888735], [5.614349, 0.657799, 9.965894], [7.855117, 1.951406, 9.093703], [1.133119, 3.245039, 8.123949], [5.614566, 0.657674, 7.2345], [7.854881, 1.951542, 6.47085], [1.133103, 5.832362, 17.48035], [3.373854, 7.125979, 18.725477], [5.614373, 8.419729, 19.48855], [1.133386, 5.832199, 20.377689], [3.373767, 7.126029, 21.345914], [5.614248, 8.419801, 22.229298], [7.854841, 4.538879, 0.478503], [10.095322, 5.832651, 1.361887], [12.335704, 7.126481, 2.330112], [7.854716, 4.538952, 3.219251], [10.095235, 5.832702, 3.982324], [12.335986, 7.126318, 5.227451], [3.373528, 7.126167, 16.236951], [10.095204, 8.420034, 15.473301], [10.09529, 5.83267, 14.583852], [3.373292, 7.126303, 13.614098], [10.09542, 8.419909, 12.741907], [10.095564, 5.832512, 11.819066], [3.373525, 7.126169, 10.888735], [7.855029, 4.538771, 9.965894], [10.095797, 5.832377, 9.093703], [3.373799, 7.12601, 8.123949], [7.855245, 4.538646, 7.2345], [10.095561, 5.832514, 6.47085]]}, "relaxed_by_dft_angstrom": {"symbols": ["W", "W", "W", "W", "W", "W", "W", "W", "W", "W", "W", "W", "W", "W", "W", "W", "W", "W", "W", "W", "W", "W", "W", "W", "W", "W", "W", "W", "W", "W", "W", "W", "W", "W", "W", "W", "W", "W", "W", "W", "W", "W", "W", "W", "W", "W", "W", "W", "W", "W", "W", "W", "W", "W", "W", "W", "W", "W", "W", "W", "W", "W", "W", "W", "W", "W", "W", "W", "W", "W", "W", "W", "W", "W", "W", "W", "W", "W", "W", "W", "W", "W", "W", "W", "W", "W", "W", "W", "W", "W", "W", "W", "W", "W", "W", "W"], "cell": [[8.96272, 0.0, 0.0], [4.48136, 7.761943, 0.0], [-2.24068, 1.293657, 22.683283]], "positions": [[3.37345, 1.951583, 17.48807], [5.614173, 3.245215, 18.728719], [7.8549, 4.538845, 19.471028], [3.373553, 1.951524, 20.388191], [5.614162, 3.245222, 21.335154], [7.854886, 4.538853, 22.244527], [1.132843, 0.657884, 0.463274], [3.373567, 1.951516, 1.372647], [5.614177, 3.245213, 2.31961], [1.132829, 0.657892, 3.236773], [3.373556, 1.951522, 3.979082], [5.61428, 3.245154, 5.219731], [5.614155, 3.245226, 16.237531], [3.373458, 4.538893, 15.479676], [3.373469, 1.951572, 14.577424], [5.614112, 3.245251, 13.626086], [3.373487, 4.538876, 12.730171], [3.373558, 1.951521, 11.828872], [5.614171, 3.245217, 10.878929], [1.132883, 0.657861, 9.97763], [3.373617, 1.951486, 9.081715], [5.614261, 3.245165, 8.130377], [1.132911, 0.657844, 7.228125], [3.373575, 1.951511, 6.47027], [5.61413, 5.832555, 17.48807], [7.854853, 7.126187, 18.728719], [10.09558, 8.419817, 19.471028], [5.614233, 5.832495, 20.388191], [7.854842, 7.126193, 21.335154], [10.095566, 8.419825, 22.244527], [3.373523, 4.538855, 0.463274], [5.614247, 5.832487, 1.372647], [7.854857, 7.126185, 2.31961], [3.373509, 4.538863, 3.236773], [5.614236, 5.832494, 3.979082], [7.85496, 7.126125, 5.219731], [7.854835, 7.126198, 16.237531], [5.614138, 8.419864, 15.479676], [5.614149, 5.832544, 14.577424], [7.854792, 7.126222, 13.626086], [5.614167, 8.419848, 12.730171], [5.614238, 5.832492, 11.828872], [7.854851, 7.126188, 10.878929], [3.373563, 4.538832, 9.97763], [5.614297, 5.832458, 9.081715], [7.854941, 7.126136, 8.130377], [3.373591, 4.538816, 7.228125], [5.614255, 5.832483, 6.47027], [-1.10791, 1.951583, 17.48807], [1.132813, 3.245215, 18.728719], [3.37354, 4.538845, 19.471028], [-1.107807, 1.951524, 20.388191], [1.132802, 3.245222, 21.335154], [3.373526, 4.538853, 22.244527], [5.614203, 0.657884, 0.463274], [7.854927, 1.951516, 1.372647], [10.095537, 3.245213, 2.31961], [5.614189, 0.657892, 3.236773], [7.854916, 1.951522, 3.979082], [10.09564, 3.245154, 5.219731], [1.132795, 3.245226, 16.237531], [7.854818, 4.538893, 15.479676], [7.854829, 1.951572, 14.577424], [1.132752, 3.245251, 13.626086], [7.854847, 4.538876, 12.730171], [7.854918, 1.951521, 11.828872], [1.132811, 3.245217, 10.878929], [5.614243, 0.657861, 9.97763], [7.854977, 1.951486, 9.081715], [1.132901, 3.245165, 8.130377], [5.614271, 0.657844, 7.228125], [7.854935, 1.951511, 6.47027], [1.13277, 5.832555, 17.48807], [3.373493, 7.126187, 18.728719], [5.61422, 8.419817, 19.471028], [1.132873, 5.832495, 20.388191], [3.373482, 7.126193, 21.335154], [5.614206, 8.419825, 22.244527], [7.854883, 4.538855, 0.463274], [10.095607, 5.832487, 1.372647], [12.336217, 7.126185, 2.31961], [7.854869, 4.538863, 3.236773], [10.095596, 5.832494, 3.979082], [12.33632, 7.126125, 5.219731], [3.373475, 7.126198, 16.237531], [10.095498, 8.419864, 15.479676], [10.095509, 5.832544, 14.577424], [3.373432, 7.126222, 13.626086], [10.095527, 8.419848, 12.730171], [10.095598, 5.832492, 11.828872], [3.373491, 7.126188, 10.878929], [7.854923, 4.538832, 9.97763], [10.095657, 5.832458, 9.081715], [3.373581, 7.126136, 8.130377], [7.854951, 4.538816, 7.228125], [10.095615, 5.832483, 6.47027]]}}, {"cell": "Σ3(111) tilt boundary with one Tc", "site": "in place of one W, 0.1 Å from site 1, with like sites only 2.49 Å apart, 11 neighbours at 2.47–3.02 Å and the next at 4.18", "energy_from_the_grain_eV": -0.768, "k_mesh": [5, 5, 2], "energy_eV": -993130.8519301463, "stress_GPa": [[3.606, 0.0034, -0.0016], [0.0034, 3.61, 0.0009], [-0.0016, 0.0009, 1.2171]], "total_site_moment_bohr_magnetons": 0.0, "start_made_by": "relaxation in the learned potential PET-OMat", "start_angstrom": {"symbols": ["W", "W", "W", "W", "W", "W", "W", "W", "W", "W", "W", "W", "W", "W", "W", "W", "W", "W", "W", "W", "W", "W", "W", "W", "W", "W", "W", "W", "W", "W", "W", "W", "W", "W", "W", "W", "W", "W", "W", "W", "W", "W", "W", "W", "W", "W", "W", "Tc", "W", "W", "W", "W", "W", "W", "W", "W", "W", "W", "W", "W", "W", "W", "W", "W", "W", "W", "W", "W", "W", "W", "W", "W", "W", "W", "W", "W", "W", "W", "W", "W", "W", "W", "W", "W", "W", "W", "W", "W", "W", "W", "W", "W", "W", "W", "W", "W"], "cell": [[8.96272, 0.0, 0.0], [4.48136, 7.761943, 0.0], [-2.24068, 1.293657, 22.683283]], "positions": [[3.374954, 1.955156, 17.492185], [5.616455, 3.24849, 18.734702], [7.856765, 4.54221, 19.478477], [3.375728, 1.95471, 20.396447], [5.616047, 3.248411, 21.342753], [7.856979, 4.542086, 22.253055], [1.135003, 0.658898, 0.474516], [3.374756, 1.955271, 1.379484], [5.616396, 3.255904, 2.335127], [1.134748, 0.654623, 3.250068], [3.377167, 1.953878, 3.981555], [5.615764, 3.241497, 5.22119], [5.613743, 3.249799, 16.241327], [3.372991, 4.543655, 15.481654], [3.373203, 1.956167, 14.578147], [5.614086, 3.248801, 13.62689], [3.373634, 4.543312, 12.72906], [3.373193, 1.956174, 11.825848], [5.614369, 3.248107, 10.875916], [1.132998, 0.658977, 9.971459], [3.369795, 1.958134, 9.074345], [5.614113, 3.256856, 8.125905], [1.132485, 0.646479, 7.209199], [3.374183, 1.955602, 6.470679], [5.615387, 5.836271, 17.493363], [7.857004, 7.129235, 18.734702], [10.097956, 8.422886, 19.479567], [5.615856, 5.836, 20.398523], [7.856869, 7.129628, 21.342753], [10.098758, 8.422423, 22.255038], [3.377571, 4.54314, 0.474516], [5.616159, 5.835825, 1.405662], [7.850554, 7.12558, 2.335127], [3.381146, 4.545498, 3.250068], [5.616546, 5.835602, 4.077269], [7.862716, 7.13333, 5.22119], [7.854515, 7.13093, 16.241327], [5.613627, 8.42455, 15.481654], [5.613961, 5.837094, 14.579519], [7.855552, 7.131132, 13.62689], [5.614246, 8.424165, 12.72906], [5.614324, 5.836884, 11.832449], [7.856293, 7.131234, 10.875916], [3.3765, 4.544836, 9.971459], [5.614117, 5.837004, 9.0941], [7.848589, 7.127081, 8.125905], [3.387066, 4.55153, 7.209199], [5.613405, 5.837415, 6.535246], [-1.106405, 1.954887, 17.492682], [1.134847, 3.248482, 18.734574], [3.37539, 4.542782, 19.479427], [-1.1056, 1.954065, 20.398465], [1.134812, 3.248504, 21.342793], [3.375713, 4.543163, 22.254948], [5.616498, 0.661, 0.472872], [7.857722, 1.955316, 1.379631], [10.097768, 3.248366, 2.327917], [5.616103, 0.661229, 3.235324], [7.855731, 1.953876, 3.981757], [10.096997, 3.248812, 5.219633], [1.132429, 3.249879, 16.24123], [7.854513, 4.543511, 15.481559], [7.854979, 1.956042, 14.57828], [1.132752, 3.249693, 13.626304], [7.854942, 4.543263, 12.729065], [7.85565, 1.956099, 11.825842], [1.13299, 3.249555, 10.875532], [5.614277, 0.662282, 9.97462], [7.85899, 1.958166, 9.074264], [1.133046, 3.249523, 8.127364], [5.613809, 0.662552, 7.229901], [7.853442, 1.955539, 6.47073], [1.134507, 5.836262, 17.492682], [3.375702, 7.129353, 18.736749], [5.615582, 8.422908, 19.479427], [1.135623, 5.835976, 20.398465], [3.375457, 7.129494, 21.350172], [5.615414, 8.422438, 22.254948], [7.855053, 4.543198, 0.474536], [10.09756, 5.83483, 1.379631], [12.345133, 7.125479, 2.33545], [7.851221, 4.545411, 3.250157], [10.097811, 5.837273, 3.981757], [12.331652, 7.133262, 5.221496], [3.373021, 7.130901, 16.242575], [10.095257, 8.424445, 15.481416], [10.095559, 5.836842, 14.57828], [3.372653, 7.131113, 13.627248], [10.095673, 8.424206, 12.729252], [10.095846, 5.836232, 11.825842], [3.372416, 7.131251, 10.87598], [7.852195, 4.544848, 9.971446], [10.095725, 5.832305, 9.074264], [3.379616, 7.127093, 8.125966], [7.840722, 4.551473, 7.209557], [10.095227, 5.838424, 6.47073]]}, "relaxed_by_dft_angstrom": {"symbols": ["W", "W", "W", "W", "W", "W", "W", "W", "W", "W", "W", "W", "W", "W", "W", "W", "W", "W", "W", "W", "W", "W", "W", "W", "W", "W", "W", "W", "W", "W", "W", "W", "W", "W", "W", "W", "W", "W", "W", "W", "W", "W", "W", "W", "W", "W", "W", "Tc", "W", "W", "W", "W", "W", "W", "W", "W", "W", "W", "W", "W", "W", "W", "W", "W", "W", "W", "W", "W", "W", "W", "W", "W", "W", "W", "W", "W", "W", "W", "W", "W", "W", "W", "W", "W", "W", "W", "W", "W", "W", "W", "W", "W", "W", "W", "W", "W"], "cell": [[8.96272, 0.0, 0.0], [4.48136, 7.761943, 0.0], [-2.24068, 1.293657, 22.683283]], "positions": [[3.374654, 1.95533, 17.49298], [5.616142, 3.24878, 18.735497], [7.85686, 4.542155, 19.480387], [3.375567, 1.954803, 20.396867], [5.615969, 3.248481, 21.344616], [7.856946, 4.542106, 22.255668], [1.134819, 0.658826, 0.476753], [3.374965, 1.95515, 1.3836], [5.616177, 3.256681, 2.336164], [1.134675, 0.652664, 3.254174], [3.37781, 1.953507, 3.987305], [5.615179, 3.238855, 5.208129], [5.61427, 3.248893, 16.241514], [3.373811, 4.543398, 15.482561], [3.372855, 1.956368, 14.577574], [5.614248, 3.249149, 13.62627], [3.373489, 4.543194, 12.728911], [3.373171, 1.956186, 11.825087], [5.614225, 3.246455, 10.874225], [1.132956, 0.658255, 9.970409], [3.368155, 1.959082, 9.072453], [5.614387, 3.256666, 8.121631], [1.133165, 0.647467, 7.19782], [3.374041, 1.955683, 6.472671], [5.614787, 5.836617, 17.493553], [7.856597, 7.129362, 18.735497], [10.09783, 8.42296, 19.482139], [5.616167, 5.83582, 20.399453], [7.856769, 7.12966, 21.344616], [10.098981, 8.422295, 22.256529], [3.377541, 4.543335, 0.476753], [5.616171, 5.835818, 1.406563], [7.849772, 7.125381, 2.336164], [3.382806, 4.546542, 3.254174], [5.615918, 5.835964, 4.080051], [7.864711, 7.135159, 5.208129], [7.855564, 7.130926, 16.241514], [5.614259, 8.423968, 15.482561], [5.614158, 5.83698, 14.578389], [7.85533, 7.130817, 13.62627], [5.614275, 8.424349, 12.728911], [5.614226, 5.836941, 11.829944], [7.857652, 7.132185, 10.874225], [3.377105, 4.545234, 9.970409], [5.614374, 5.836855, 9.096911], [7.84889, 7.126938, 8.121631], [3.386552, 4.550447, 7.19782], [5.614671, 5.836684, 6.547328], [-1.10727, 1.955101, 17.492703], [1.134738, 3.248546, 18.735596], [3.37541, 4.542528, 19.482291], [-1.105783, 1.954695, 20.39906], [1.134932, 3.248433, 21.344752], [3.375462, 4.543755, 22.256735], [5.616211, 0.661166, 0.475464], [7.857416, 1.955162, 1.383614], [10.097524, 3.248508, 2.328531], [5.616134, 0.661211, 3.237831], [7.854411, 1.953559, 3.987294], [10.096535, 3.249079, 5.224662], [1.132941, 3.249583, 16.241944], [7.854792, 4.543349, 15.482386], [7.855551, 1.956282, 14.5771], [1.132814, 3.249656, 13.626807], [7.854979, 4.543241, 12.728877], [7.855354, 1.956171, 11.825015], [1.132838, 3.249643, 10.876584], [5.614322, 0.662257, 9.969551], [7.86068, 1.959053, 9.072493], [1.132999, 3.24955, 8.131612], [5.614506, 0.66215, 7.221111], [7.85489, 1.95563, 6.472702], [1.13389, 5.836904, 17.492703], [3.375621, 7.1294, 18.736935], [5.615812, 8.423018, 19.482291], [1.134985, 5.835819, 20.39906], [3.375504, 7.129467, 21.350406], [5.614775, 8.42236, 22.256735], [7.854839, 4.543322, 0.476828], [10.09754, 5.835171, 1.383614], [12.345222, 7.125427, 2.336083], [7.849262, 4.546542, 3.254387], [10.097426, 5.838575, 3.987294], [12.328355, 7.135165, 5.208077], [3.373024, 7.1309, 16.242569], [10.095677, 8.424203, 15.480868], [10.095638, 5.836226, 14.5771], [3.37308, 7.130867, 13.626361], [10.095548, 8.424277, 12.730088], [10.095635, 5.836452, 11.825015], [3.370787, 7.132191, 10.874361], [7.851509, 4.545245, 9.97036], [10.095803, 5.830398, 9.072493], [3.379922, 7.126917, 8.121636], [7.842536, 4.550426, 7.197752], [10.095872, 5.837125, 6.472702]]}}, {"cell": "Σ3(111) tilt boundary with one Tc", "site": "in place of one W, 0.0 Å from site 2, 13 neighbours at 2.67–3.28 Å and the next at 4.00", "energy_from_the_grain_eV": -0.421, "k_mesh": [5, 5, 2], "energy_eV": -993130.5069525533, "stress_GPa": [[3.415, 0.0043, -0.0009], [0.0043, 3.4199, 0.0005], [-0.0009, 0.0005, 1.0802]], "total_site_moment_bohr_magnetons": 0.0, "start_made_by": "relaxation in the learned potential PET-OMat", "start_angstrom": {"symbols": ["W", "W", "W", "W", "W", "W", "W", "W", "W", "W", "W", "W", "W", "W", "W", "W", "W", "W", "W", "W", "W", "W", "W", "W", "W", "W", "W", "W", "W", "W", "W", "W", "W", "W", "W", "W", "W", "W", "W", "W", "W", "W", "W", "W", "W", "W", "W", "W", "W", "W", "W", "W", "W", "W", "W", "W", "W", "W", "W", "W", "W", "W", "W", "W", "W", "W", "W", "W", "W", "W", "Tc", "W", "W", "W", "W", "W", "W", "W", "W", "W", "W", "W", "W", "W", "W", "W", "W", "W", "W", "W", "W", "W", "W", "W", "W", "W"], "cell": [[8.96272, 0.0, 0.0], [4.48136, 7.761943, 0.0], [-2.24068, 1.293657, 22.683283]], "positions": [[3.374863, 1.955208, 17.491583], [5.615311, 3.248898, 18.73376], [7.855793, 4.542771, 19.476454], [3.374746, 1.955278, 20.395365], [5.615081, 3.249118, 21.341632], [7.855974, 4.542666, 22.251069], [1.133911, 0.661217, 0.4705], [3.374656, 1.955329, 1.381299], [5.615268, 3.247397, 2.330211], [1.133728, 0.659316, 3.243673], [3.367384, 1.959527, 3.992082], [5.615803, 3.242755, 5.230983], [5.6144, 3.249826, 16.241275], [3.373814, 4.54313, 15.481646], [3.373537, 1.955974, 14.580857], [5.61493, 3.249794, 13.627424], [3.374159, 4.54256, 12.730545], [3.376476, 1.954279, 11.828023], [5.615326, 3.247526, 10.878296], [1.134062, 0.66264, 9.975271], [3.375018, 1.955119, 9.085366], [5.61508, 3.257427, 8.133418], [1.133381, 0.668689, 7.224596], [3.402968, 1.938983, 6.481408], [5.615434, 5.836244, 17.491454], [7.856079, 7.130022, 18.73376], [10.096426, 8.42377, 19.476768], [5.615413, 5.836256, 20.394922], [7.855774, 7.130112, 21.341632], [10.09631, 8.423837, 22.251287], [3.375017, 4.542926, 0.4705], [5.615149, 5.836409, 1.379118], [7.857357, 7.130811, 2.330211], [3.376572, 4.544034, 3.243673], [5.615372, 5.83628, 3.987289], [7.861646, 7.132669, 5.230983], [7.85482, 7.130347, 16.241275], [5.614493, 8.4241, 15.481646], [5.614937, 5.836531, 14.579615], [7.855114, 7.129905, 13.627424], [5.61516, 8.424087, 12.730545], [5.615398, 5.836264, 11.827654], [7.857276, 7.130695, 10.878296], [3.37386, 4.542084, 9.975271], [5.61535, 5.836292, 9.082401], [7.848578, 7.125959, 8.133418], [3.36828, 4.539648, 7.224596], [5.614659, 5.836691, 6.476697], [-1.106617, 1.955221, 17.491532], [1.13411, 3.248907, 18.733833], [3.374465, 4.542688, 19.476695], [-1.106547, 1.955292, 20.395021], [1.133714, 3.249137, 21.341742], [3.374632, 4.542299, 22.251254], [5.615275, 0.661707, 0.471534], [7.855636, 1.955371, 1.381248], [10.096701, 3.248982, 2.326016], [5.615044, 0.66184, 3.250595], [7.863462, 1.959463, 3.991998], [10.096958, 3.248835, 5.224762], [1.13304, 3.249526, 16.241387], [7.855168, 4.543133, 15.481609], [7.856203, 1.955896, 14.580852], [1.133535, 3.249241, 13.626178], [7.856237, 4.542516, 12.730497], [7.854107, 1.954178, 11.827881], [1.133863, 3.249051, 10.878136], [5.615362, 0.661656, 9.970056], [7.855166, 1.954936, 9.085069], [1.133793, 3.249092, 8.118758], [5.615131, 0.661788, 7.279173], [7.826742, 1.939063, 6.480955], [1.134112, 5.836278, 17.491532], [3.374652, 7.12996, 18.733646], [5.615201, 8.423756, 19.476695], [1.134086, 5.836183, 20.395021], [3.374341, 7.130139, 21.341246], [5.615621, 8.423806, 22.251254], [7.855553, 4.54291, 0.470428], [10.096469, 5.836608, 1.381248], [12.335868, 7.130828, 2.330231], [7.853599, 4.544037, 3.243578], [10.096838, 5.827784, 3.991998], [12.332524, 7.132758, 5.231462], [3.373825, 7.130437, 16.24119], [10.095754, 8.424158, 15.480768], [10.096298, 5.835854, 14.580852], [3.374727, 7.129916, 13.627388], [10.096446, 8.423759, 12.735445], [10.096738, 5.838529, 11.827881], [3.373491, 7.13063, 10.878332], [7.85695, 4.542104, 9.975124], [10.09661, 5.837232, 9.085069], [3.381807, 7.125829, 8.133582], [7.861323, 4.539578, 7.224325], [10.096146, 5.869785, 6.480955]]}, "relaxed_by_dft_angstrom": {"symbols": ["W", "W", "W", "W", "W", "W", "W", "W", "W", "W", "W", "W", "W", "W", "W", "W", "W", "W", "W", "W", "W", "W", "W", "W", "W", "W", "W", "W", "W", "W", "W", "W", "W", "W", "W", "W", "W", "W", "W", "W", "W", "W", "W", "W", "W", "W", "W", "W", "W", "W", "W", "W", "W", "W", "W", "W", "W", "W", "W", "W", "W", "W", "W", "W", "W", "W", "W", "W", "W", "W", "Tc", "W", "W", "W", "W", "W", "W", "W", "W", "W", "W", "W", "W", "W", "W", "W", "W", "W", "W", "W", "W", "W", "W", "W", "W", "W"], "cell": [[8.96272, 0.0, 0.0], [4.48136, 7.761943, 0.0], [-2.24068, 1.293657, 22.683283]], "positions": [[3.374683, 1.955313, 17.490798], [5.614934, 3.248136, 18.733069], [7.855968, 4.542671, 19.476246], [3.374476, 1.955432, 20.394807], [5.615431, 3.248954, 21.34298], [7.855964, 4.542673, 22.251353], [1.133929, 0.660414, 0.472118], [3.376138, 1.954473, 1.383997], [5.615336, 3.246415, 2.333237], [1.134054, 0.660087, 3.243254], [3.362233, 1.962501, 3.997326], [5.615034, 3.239713, 5.23305], [5.614968, 3.250558, 16.240696], [3.374066, 4.542696, 15.480856], [3.373245, 1.956143, 14.582405], [5.614929, 3.251033, 13.626749], [3.373484, 4.542375, 12.730992], [3.377499, 1.953687, 11.826436], [5.614951, 3.246882, 10.877654], [1.133655, 0.663526, 9.973253], [3.376781, 1.954101, 9.084858], [5.615081, 3.260099, 8.130344], [1.133758, 0.66736, 7.222924], [3.404073, 1.938344, 6.486231], [5.614778, 5.836622, 17.490925], [7.856551, 7.13073, 18.733069], [10.096457, 8.423752, 19.478365], [5.615537, 5.836184, 20.393825], [7.856091, 7.129891, 21.34298], [10.09575, 8.42416, 22.252753], [3.375722, 4.543312, 0.472118], [5.61539, 5.836269, 1.375637], [7.858242, 7.131243, 2.333237], [3.376067, 4.543368, 3.243254], [5.615337, 5.836299, 3.982556], [7.863895, 7.134855, 5.23305], [7.85447, 7.12949, 16.240696], [5.614995, 8.424099, 15.480856], [5.614962, 5.836516, 14.578639], [7.85404, 7.129286, 13.626749], [5.614982, 8.424764, 12.730992], [5.614998, 5.836495, 11.827266], [7.857645, 7.131342, 10.877654], [3.372889, 4.541993, 9.973253], [5.615103, 5.836435, 9.080572], [7.846264, 7.124621, 8.130344], [3.369621, 4.539987, 7.222924], [5.615108, 5.836431, 6.468732], [-1.107495, 1.955081, 17.49119], [1.134348, 3.248771, 18.733171], [3.37471, 4.542392, 19.478445], [-1.106393, 1.955592, 20.393907], [1.133826, 3.249072, 21.34379], [3.374734, 4.541557, 22.252776], [5.615451, 0.661605, 0.476071], [7.854609, 1.954484, 1.384233], [10.096684, 3.248993, 2.321933], [5.615239, 0.661727, 3.270808], [7.868453, 1.962569, 3.997346], [10.096547, 3.249072, 5.21161], [1.133598, 3.249204, 16.241557], [7.855857, 4.542735, 15.480783], [7.856654, 1.95621, 14.582438], [1.133515, 3.249252, 13.625791], [7.856419, 4.54241, 12.731024], [7.852483, 1.9537, 11.826436], [1.133611, 3.249197, 10.875831], [5.615021, 0.661853, 9.96576], [7.853454, 1.954098, 9.084828], [1.133718, 3.249135, 8.115065], [5.615132, 0.661789, 7.266302], [7.826047, 1.938327, 6.486252], [1.133794, 5.837109, 17.49119], [3.374116, 7.130269, 18.732236], [5.61558, 8.423693, 19.478445], [1.133904, 5.835899, 20.393907], [3.374541, 7.130023, 21.341232], [5.616315, 8.424089, 22.252776], [7.855011, 4.543223, 0.471933], [10.096724, 5.837941, 1.384233], [12.33515, 7.131242, 2.333409], [7.854549, 4.54349, 3.243471], [10.096644, 5.821909, 3.997346], [12.328991, 7.134798, 5.232935], [3.375429, 7.129511, 16.239978], [10.096277, 8.423856, 15.477642], [10.096252, 5.835307, 14.582438], [3.375757, 7.129321, 13.626645], [10.09631, 8.423837, 12.738292], [10.09634, 5.840173, 11.826436], [3.37227, 7.131335, 10.877613], [7.857149, 4.541989, 9.973256], [10.09648, 5.839134, 9.084828], [3.383858, 7.124644, 8.130293], [7.860641, 4.539972, 7.22299], [10.096435, 5.870754, 6.486252]]}}, {"cell": "Σ3(111) tilt boundary with one Tc", "site": "in place of one W, 0.0 Å from site 3, 14 neighbours at 2.86–3.27 Å and the next at 4.48", "energy_from_the_grain_eV": -0.384, "k_mesh": [5, 5, 2], "energy_eV": -993130.4702494259, "stress_GPa": [[3.4682, 0.004, -0.0018], [0.004, 3.4728, 0.001], [-0.0018, 0.001, 1.0965]], "total_site_moment_bohr_magnetons": 0.0, "start_made_by": "relaxation in the learned potential PET-OMat", "start_angstrom": {"symbols": ["W", "W", "W", "W", "W", "W", "W", "W", "W", "W", "W", "W", "W", "W", "W", "W", "W", "W", "W", "W", "W", "W", "W", "W", "W", "W", "W", "W", "W", "W", "W", "W", "W", "W", "W", "W", "W", "W", "W", "W", "W", "W", "W", "W", "W", "W", "W", "W", "W", "W", "W", "W", "W", "W", "W", "W", "W", "W", "W", "Tc", "W", "W", "W", "W", "W", "W", "W", "W", "W", "W", "W", "W", "W", "W", "W", "W", "W", "W", "W", "W", "W", "W", "W", "W", "W", "W", "W", "W", "W", "W", "W", "W", "W", "W", "W", "W"], "cell": [[8.96272, 0.0, 0.0], [4.48136, 7.761943, 0.0], [-2.24068, 1.293657, 22.683283]], "positions": [[3.374905, 1.955184, 17.493144], [5.616054, 3.248474, 18.735362], [7.856624, 4.542291, 19.479092], [3.375634, 1.954765, 20.396551], [5.616034, 3.248631, 21.343322], [7.856943, 4.542107, 22.24997], [1.134898, 0.662945, 0.473309], [3.374648, 1.955333, 1.382302], [5.616433, 3.247361, 2.331693], [1.134616, 0.661137, 3.250279], [3.371315, 1.957257, 3.982902], [5.61545, 3.239792, 5.224365], [5.613819, 3.249903, 16.242749], [3.373112, 4.54347, 15.483149], [3.373463, 1.956017, 14.581006], [5.614214, 3.249616, 13.628866], [3.374102, 4.543386, 12.73266], [3.37366, 1.955904, 11.830016], [5.614501, 3.249714, 10.879734], [1.133183, 0.663901, 9.977151], [3.372757, 1.956424, 9.08135], [5.614268, 3.248347, 8.129291], [1.132434, 0.662346, 7.224497], [3.36908, 1.958548, 6.476557], [5.615528, 5.836189, 17.493211], [7.856817, 7.129591, 18.735362], [10.097278, 8.423278, 19.478484], [5.615829, 5.836015, 20.395873], [7.856673, 7.129529, 21.343322], [10.097863, 8.422941, 22.253203], [3.374014, 4.541208, 0.473309], [5.616047, 5.83589, 1.381648], [7.857971, 7.129819, 2.331693], [3.375439, 4.542356, 3.250279], [5.61627, 5.835762, 3.986103], [7.864035, 7.134455, 5.224365], [7.854463, 7.130812, 16.242749], [5.613848, 8.424538, 15.483149], [5.614251, 5.836927, 14.581236], [7.85491, 7.130613, 13.628866], [5.614416, 8.423723, 12.73266], [5.614607, 5.836721, 11.829616], [7.854968, 7.130317, 10.879734], [3.372329, 4.542214, 9.977151], [5.614356, 5.836865, 9.082379], [7.856036, 7.131202, 8.129291], [3.373299, 4.54364, 7.224497], [5.613825, 5.837172, 6.474016], [-1.106468, 1.955197, 17.493272], [1.134946, 3.248425, 18.73551], [3.375301, 4.542258, 19.478391], [-1.105668, 1.954206, 20.395923], [1.13459, 3.248631, 21.343434], [3.375576, 4.542491, 22.253204], [5.616235, 0.661152, 0.471971], [7.85759, 1.955351, 1.382011], [10.097617, 3.248453, 2.336134], [5.615892, 0.661351, 3.245105], [7.861494, 1.957091, 3.982738], [10.098037, 3.248211, 5.22272], [1.132432, 3.249877, 16.24302], [7.854609, 4.543455, 15.483163], [7.854878, 1.955931, 14.581047], [1.132828, 3.249649, 13.628462], [7.854825, 4.543331, 12.732643], [7.855447, 1.955864, 11.829985], [1.133121, 3.249479, 10.882492], [5.614482, 0.662164, 9.978209], [7.855895, 1.956324, 9.081547], [1.132821, 3.249653, 8.123967], [5.613986, 0.66245, 7.229644], [7.85866, 1.958439, 6.47659], [1.134207, 5.836161, 17.493272], [3.375495, 7.129473, 18.735193], [5.615992, 8.423247, 19.478391], [1.135466, 5.835964, 20.395923], [3.375255, 7.129611, 21.343818], [5.615927, 8.422893, 22.253204], [7.858496, 4.541211, 0.473365], [10.097464, 5.834927, 1.382011], [12.337291, 7.130006, 2.331565], [7.856667, 4.542266, 3.250454], [10.097909, 5.830675, 3.982738], [12.329946, 7.134247, 5.224245], [3.372972, 7.13093, 16.242618], [10.095127, 8.42452, 15.483154], [10.095605, 5.836985, 14.581047], [3.373481, 7.130635, 13.628755], [10.095729, 8.424173, 12.732154], [10.095948, 5.836525, 11.829985], [3.374075, 7.130293, 10.879713], [7.856656, 4.542273, 9.977005], [10.095773, 5.835907, 9.081547], [3.372627, 7.131128, 8.129348], [7.854515, 4.543509, 7.224448], [10.095324, 5.832455, 6.47659]]}, "relaxed_by_dft_angstrom": {"symbols": ["W", "W", "W", "W", "W", "W", "W", "W", "W", "W", "W", "W", "W", "W", "W", "W", "W", "W", "W", "W", "W", "W", "W", "W", "W", "W", "W", "W", "W", "W", "W", "W", "W", "W", "W", "W", "W", "W", "W", "W", "W", "W", "W", "W", "W", "W", "W", "W", "W", "W", "W", "W", "W", "W", "W", "W", "W", "W", "W", "Tc", "W", "W", "W", "W", "W", "W", "W", "W", "W", "W", "W", "W", "W", "W", "W", "W", "W", "W", "W", "W", "W", "W", "W", "W", "W", "W", "W", "W", "W", "W", "W", "W", "W", "W", "W", "W"], "cell": [[8.96272, 0.0, 0.0], [4.48136, 7.761943, 0.0], [-2.24068, 1.293657, 22.683283]], "positions": [[3.374219, 1.955581, 17.493198], [5.615551, 3.2483, 18.735313], [7.856703, 4.542246, 19.482285], [3.375618, 1.954773, 20.397032], [5.615391, 3.248125, 21.34513], [7.856819, 4.542179, 22.254218], [1.134789, 0.662674, 0.476622], [3.374004, 1.955705, 1.386055], [5.616173, 3.248027, 2.333672], [1.134656, 0.659571, 3.258958], [3.369925, 1.95806, 3.985451], [5.615051, 3.241698, 5.224789], [5.614395, 3.249364, 16.242462], [3.373304, 4.542972, 15.481589], [3.373782, 1.955833, 14.580133], [5.614282, 3.250376, 13.627893], [3.373611, 4.54323, 12.73172], [3.374326, 1.955519, 11.82802], [5.614287, 3.24945, 10.878341], [1.132986, 0.663964, 9.974438], [3.37237, 1.956648, 9.077876], [5.61442, 3.249569, 8.126389], [1.133248, 0.660682, 7.215897], [3.369039, 1.958571, 6.473692], [5.615188, 5.836385, 17.493467], [7.856717, 7.130113, 18.735313], [10.09794, 8.422896, 19.480889], [5.616339, 5.835721, 20.395814], [7.856789, 7.13034, 21.34513], [10.097733, 8.423016, 22.255136], [3.374194, 4.541437, 0.476622], [5.616091, 5.835864, 1.38324], [7.857264, 7.129712, 2.333672], [3.376815, 4.543104, 3.258958], [5.616051, 5.835887, 3.989057], [7.862185, 7.133848, 5.224789], [7.855218, 7.130583, 16.242462], [5.614375, 8.424621, 15.481589], [5.614265, 5.836918, 14.58044], [7.854285, 7.130174, 13.627893], [5.614305, 8.424226, 12.73172], [5.61431, 5.836892, 11.826045], [7.855089, 7.130634, 10.878341], [3.372176, 4.542354, 9.974438], [5.614435, 5.83682, 9.080293], [7.855053, 7.130459, 8.126389], [3.375149, 4.543768, 7.215897], [5.614525, 5.836768, 6.469494], [-1.10681, 1.955725, 17.49367], [1.135214, 3.248271, 18.735908], [3.375404, 4.54278, 19.481015], [-1.105931, 1.954892, 20.396069], [1.135404, 3.248161, 21.345336], [3.375465, 4.54248, 22.255071], [5.616163, 0.661194, 0.475078], [7.858265, 1.955698, 1.386104], [10.097469, 3.248539, 2.333243], [5.616081, 0.661241, 3.253813], [7.862266, 1.958224, 3.985601], [10.095968, 3.249406, 5.226164], [1.132965, 3.249569, 16.242767], [7.855408, 4.542994, 15.481683], [7.854798, 1.9558, 14.580337], [1.132933, 3.249588, 13.627038], [7.854985, 4.543238, 12.731809], [7.85432, 1.955516, 11.828083], [1.132928, 3.249591, 10.879077], [5.614389, 0.662218, 9.975661], [7.856579, 1.956616, 9.077896], [1.133045, 3.249523, 8.127317], [5.614505, 0.662151, 7.220727], [7.859806, 1.958518, 6.473789], [1.13358, 5.836193, 17.49367], [3.375447, 7.1295, 18.735169], [5.615591, 8.422898, 19.481015], [1.13474, 5.835849, 20.396069], [3.375376, 7.129542, 21.346203], [5.615881, 8.422994, 22.255071], [7.858103, 4.541438, 0.476473], [10.097501, 5.834168, 1.386104], [12.337704, 7.129768, 2.333737], [7.855136, 4.543151, 3.258784], [10.097313, 5.82944, 3.985601], [12.330685, 7.13382, 5.224924], [3.373574, 7.130582, 16.242502], [10.095748, 8.424161, 15.48169], [10.095679, 5.837118, 14.580337], [3.374278, 7.130175, 13.627692], [10.095663, 8.42421, 12.73191], [10.095686, 5.837675, 11.828083], [3.37348, 7.130636, 10.878411], [7.856544, 4.542338, 9.974443], [10.095863, 5.835169, 9.077896], [3.373785, 7.13046, 8.126324], [7.854046, 4.54378, 7.215831], [10.095829, 5.831423, 6.473789]]}}, {"cell": "clean Σ5(310) tilt boundary", "k_mesh": [4, 3, 2], "energy_eV": -1122879.6833611936, "stress_GPa": [[5.3505, -0.0, -0.0], [-0.0, 3.3657, -0.0], [-0.0, -0.0, 0.2856]], "total_site_moment_bohr_magnetons": 0.0, "start_made_by": "relaxation in the learned potential PET-OMat", "start_angstrom": {"symbols": ["W", "W", "W", "W", "W", "W", "W", "W", "W", "W", "W", "W", "W", "W", "W", "W", "W", "W", "W", "W", "W", "W", "W", "W", "W", "W", "W", "W", "W", "W", "W", "W", "W", "W", "W", "W", "W", "W", "W", "W", "W", "W", "W", "W", "W", "W", "W", "W", "W", "W", "W", "W", "W", "W", "W", "W", "W", "W", "W", "W", "W", "W", "W", "W", "W", "W", "W", "W", "W", "W", "W", "W", "W", "W", "W", "W", "W", "W", "W", "W", "W", "W", "W", "W", "W", "W", "W", "W", "W", "W", "W", "W", "W", "W", "W", "W", "W", "W", "W", "W", "W", "W", "W", "W", "W", "W", "W", "W"], "cell": [[9.5064, 0.0, 0.0], [0.0, 10.020625, -0.0], [0.0, 0.0, 18.675206]], "positions": [[2.373036, 4.049415, 14.532093], [3.667235, 2.016267, 15.774028], [3.725442, 5.015273, 16.673245], [2.123932, 3.023642, 17.701114], [0.545757, 0.999343, 0.038928], [3.714557, 4.023416, 1.012449], [2.123932, 1.999118, 2.02547], [2.141042, 5.017799, 3.053339], [3.667235, 3.006492, 3.952556], [1.078836, 2.016267, 13.290159], [2.605029, 0.00496, 12.390942], [2.622139, 3.023642, 11.363073], [1.031514, 0.999343, 10.350052], [8.953514, 9.033728, 9.376531], [2.622139, 1.999118, 8.363511], [1.020629, 0.007487, 7.335642], [1.078836, 3.006492, 6.436425], [2.373036, 0.973344, 5.19449], [3.957436, 9.059728, 14.532093], [5.251635, 7.02658, 15.774028], [5.309842, 0.00496, 16.673245], [3.708332, 8.033954, 17.701114], [2.130157, 6.009656, 0.038928], [5.298957, 9.033728, 1.012449], [3.708332, 7.00943, 2.02547], [3.725442, 0.007487, 3.053339], [5.251635, 8.016805, 3.952556], [2.663236, 7.02658, 13.290159], [4.189429, 5.015273, 12.390942], [4.206539, 8.033954, 11.363073], [2.615914, 6.009656, 10.350052], [1.031514, 4.023416, 9.376531], [4.206539, 7.00943, 8.363511], [2.605029, 5.017799, 7.335642], [2.663236, 8.016805, 6.436425], [3.957436, 5.983657, 5.19449], [5.541836, 4.049415, 14.532093], [6.836035, 2.016267, 15.774028], [6.894242, 5.015273, 16.673245], [5.292732, 3.023642, 17.701114], [3.714557, 0.999343, 0.038928], [6.883357, 4.023416, 1.012449], [5.292732, 1.999118, 2.02547], [5.309842, 5.017799, 3.053339], [6.836035, 3.006492, 3.952556], [4.247636, 2.016267, 13.290159], [5.773829, 0.00496, 12.390942], [5.790939, 3.023642, 11.363073], [4.200314, 0.999343, 10.350052], [2.615914, 9.033728, 9.376531], [5.790939, 1.999118, 8.363511], [4.189429, 0.007487, 7.335642], [4.247636, 3.006492, 6.436425], [5.541836, 0.973344, 5.19449], [7.126236, 9.059728, 14.532093], [8.420435, 7.02658, 15.774028], [8.478642, 0.00496, 16.673245], [6.877132, 8.033954, 17.701114], [5.298957, 6.009656, 0.038928], [8.467757, 9.033728, 1.012449], [6.877132, 7.00943, 2.02547], [6.894242, 0.007487, 3.053339], [8.420435, 8.016805, 3.952556], [5.832036, 7.02658, 13.290159], [7.358229, 5.015273, 12.390942], [7.375339, 8.033954, 11.363073], [5.784714, 6.009656, 10.350052], [4.200314, 4.023416, 9.376531], [7.375339, 7.00943, 8.363511], [5.773829, 5.017799, 7.335642], [5.832036, 8.016805, 6.436425], [7.126236, 5.983657, 5.19449], [8.710636, 4.049415, 14.532093], [0.498435, 2.016267, 15.774028], [0.556642, 5.015273, 16.673245], [8.461532, 3.023642, 17.701114], [6.883357, 0.999343, 0.038928], [0.545757, 4.023416, 1.012449], [8.461532, 1.999118, 2.02547], [8.478642, 5.017799, 3.053339], [0.498435, 3.006492, 3.952556], [7.416436, 2.016267, 13.290159], [8.942629, 0.00496, 12.390942], [8.959739, 3.023642, 11.363073], [7.369114, 0.999343, 10.350052], [5.784714, 9.033728, 9.376531], [8.959739, 1.999118, 8.363511], [7.358229, 0.007487, 7.335642], [7.416436, 3.006492, 6.436425], [8.710636, 0.973344, 5.19449], [0.788636, 9.059728, 14.532093], [2.082835, 7.02658, 15.774028], [2.141042, 0.00496, 16.673245], [0.539532, 8.033954, 17.701114], [8.467757, 6.009656, 0.038928], [2.130157, 9.033728, 1.012449], [0.539532, 7.00943, 2.02547], [0.556642, 0.007487, 3.053339], [2.082835, 8.016805, 3.952556], [9.000836, 7.02658, 13.290159], [1.020629, 5.015273, 12.390942], [1.037739, 8.033954, 11.363073], [8.953514, 6.009656, 10.350052], [7.369114, 4.023416, 9.376531], [1.037739, 7.00943, 8.363511], [8.942629, 5.017799, 7.335642], [9.000836, 8.016805, 6.436425], [0.788636, 5.983657, 5.19449]]}, "relaxed_by_dft_angstrom": {"symbols": ["W", "W", "W", "W", "W", "W", "W", "W", "W", "W", "W", "W", "W", "W", "W", "W", "W", "W", "W", "W", "W", "W", "W", "W", "W", "W", "W", "W", "W", "W", "W", "W", "W", "W", "W", "W", "W", "W", "W", "W", "W", "W", "W", "W", "W", "W", "W", "W", "W", "W", "W", "W", "W", "W", "W", "W", "W", "W", "W", "W", "W", "W", "W", "W", "W", "W", "W", "W", "W", "W", "W", "W", "W", "W", "W", "W", "W", "W", "W", "W", "W", "W", "W", "W", "W", "W", "W", "W", "W", "W", "W", "W", "W", "W", "W", "W", "W", "W", "W", "W", "W", "W", "W", "W", "W", "W", "W", "W"], "cell": [[9.5064, 0.0, 0.0], [0.0, 10.020625, 0.0], [0.0, 0.0, 18.675206]], "positions": [[2.373036, 4.037517, 14.532093], [3.594431, 2.003115, 15.765223], [3.662428, 5.007804, 16.67887], [2.076861, 3.022158, 17.704202], [0.490946, 1.002311, 0.036377], [3.659746, 4.020448, 1.015001], [2.076861, 2.000601, 2.022382], [2.078028, 5.025268, 3.047714], [3.594431, 3.019645, 3.961361], [1.15164, 2.003115, 13.298964], [2.668043, -0.002508, 12.385317], [2.66921, 3.022158, 11.359985], [1.086325, 1.002311, 10.352604], [9.008325, 9.030761, 9.37398], [2.66921, 2.000601, 8.366599], [1.083643, 0.014955, 7.341267], [1.15164, 3.019645, 6.42762], [2.373036, 0.985242, 5.19449], [3.957436, 9.047829, 14.532093], [5.178831, 7.013427, 15.765223], [5.246828, -0.002508, 16.67887], [3.661261, 8.032471, 17.704202], [2.075346, 6.012623, 0.036377], [5.244146, 9.030761, 1.015001], [3.661261, 7.010914, 2.022382], [3.662428, 0.014955, 3.047714], [5.178831, 8.029957, 3.961361], [2.73604, 7.013427, 13.298964], [4.252443, 5.007804, 12.385317], [4.25361, 8.032471, 11.359985], [2.670725, 6.012623, 10.352604], [1.086325, 4.020448, 9.37398], [4.25361, 7.010914, 8.366599], [2.668043, 5.025268, 7.341267], [2.73604, 8.029957, 6.42762], [3.957436, 5.995555, 5.19449], [5.541836, 4.037517, 14.532093], [6.763231, 2.003115, 15.765223], [6.831228, 5.007804, 16.67887], [5.245661, 3.022158, 17.704202], [3.659746, 1.002311, 0.036377], [6.828546, 4.020448, 1.015001], [5.245661, 2.000601, 2.022382], [5.246828, 5.025268, 3.047714], [6.763231, 3.019645, 3.961361], [4.32044, 2.003115, 13.298964], [5.836843, -0.002508, 12.385317], [5.83801, 3.022158, 11.359985], [4.255125, 1.002311, 10.352604], [2.670725, 9.030761, 9.37398], [5.83801, 2.000601, 8.366599], [4.252443, 0.014955, 7.341267], [4.32044, 3.019645, 6.42762], [5.541836, 0.985242, 5.19449], [7.126236, 9.047829, 14.532093], [8.347631, 7.013427, 15.765223], [8.415628, -0.002508, 16.67887], [6.830061, 8.032471, 17.704202], [5.244146, 6.012623, 0.036377], [8.412946, 9.030761, 1.015001], [6.830061, 7.010914, 2.022382], [6.831228, 0.014955, 3.047714], [8.347631, 8.029957, 3.961361], [5.90484, 7.013427, 13.298964], [7.421243, 5.007804, 12.385317], [7.42241, 8.032471, 11.359985], [5.839525, 6.012623, 10.352604], [4.255125, 4.020448, 9.37398], [7.42241, 7.010914, 8.366599], [5.836843, 5.025268, 7.341267], [5.90484, 8.029957, 6.42762], [7.126236, 5.995555, 5.19449], [8.710636, 4.037517, 14.532093], [0.425631, 2.003115, 15.765223], [0.493628, 5.007804, 16.67887], [8.414461, 3.022158, 17.704202], [6.828546, 1.002311, 0.036377], [0.490946, 4.020448, 1.015001], [8.414461, 2.000601, 2.022382], [8.415628, 5.025268, 3.047714], [0.425631, 3.019645, 3.961361], [7.48924, 2.003115, 13.298964], [9.005643, -0.002508, 12.385317], [9.00681, 3.022158, 11.359985], [7.423925, 1.002311, 10.352604], [5.839525, 9.030761, 9.37398], [9.00681, 2.000601, 8.366599], [7.421243, 0.014955, 7.341267], [7.48924, 3.019645, 6.42762], [8.710636, 0.985242, 5.19449], [0.788636, 9.047829, 14.532093], [2.010031, 7.013427, 15.765223], [2.078028, -0.002508, 16.67887], [0.492461, 8.032471, 17.704202], [8.412946, 6.012623, 0.036377], [2.075346, 9.030761, 1.015001], [0.492461, 7.010914, 2.022382], [0.493628, 0.014955, 3.047714], [2.010031, 8.029957, 3.961361], [9.07364, 7.013427, 13.298964], [1.083643, 5.007804, 12.385317], [1.08481, 8.032471, 11.359985], [9.008325, 6.012623, 10.352604], [7.423925, 4.020448, 9.37398], [1.08481, 7.010914, 8.366599], [9.005643, 5.025268, 7.341267], [9.07364, 8.029957, 6.42762], [0.788636, 5.995555, 5.19449]]}}, {"cell": "Σ5(310) tilt boundary with one Tc", "site": "in place of one W, 0.0 Å from site 1, with like sites only 2.57 Å apart, 13 neighbours at 2.53–3.52 Å and the next at 4.08", "energy_from_the_grain_eV": -0.553, "k_mesh": [4, 3, 2], "energy_eV": -1117892.2936913685, "stress_GPa": [[5.6224, 0.0063, -0.1279], [0.0063, 3.6337, -0.0316], [-0.1279, -0.0316, 0.6785]], "total_site_moment_bohr_magnetons": 0.0, "start_made_by": "relaxation in the learned potential PET-OMat", "start_angstrom": {"symbols": ["W", "W", "W", "W", "W", "W", "W", "W", "W", "W", "W", "W", "W", "W", "W", "W", "W", "W", "W", "W", "W", "W", "W", "W", "W", "W", "W", "W", "W", "W", "W", "W", "W", "W", "W", "W", "W", "W", "W", "W", "W", "W", "W", "W", "W", "W", "W", "W", "W", "W", "W", "W", "W", "W", "W", "W", "W", "W", "W", "W", "W", "W", "W", "W", "W", "W", "W", "W", "W", "W", "W", "W", "W", "W", "W", "W", "W", "W", "W", "W", "W", "W", "W", "W", "W", "W", "W", "W", "W", "W", "W", "Tc", "W", "W", "W", "W", "W", "W", "W", "W", "W", "W", "W", "W", "W", "W", "W", "W"], "cell": [[9.5064, 0.0, 0.0], [0.0, 10.020625, 0.0], [0.0, 0.0, 18.675206]], "positions": [[2.37131, 4.033794, 14.54489], [3.602796, 2.004027, 15.771172], [3.675985, 5.011726, 16.672562], [2.084794, 3.030412, 17.703594], [0.49848, 1.006269, 0.038446], [3.667617, 4.024619, 1.01385], [2.082799, 2.005289, 2.024212], [2.082726, 5.030118, 3.049671], [3.598453, 3.023777, 3.963727], [1.144513, 2.001132, 13.303583], [2.660305, -0.00647, 12.396262], [2.663737, 3.022084, 11.366717], [1.081721, 0.999176, 10.360521], [9.004889, 9.028997, 9.383695], [2.664675, 2.00024, 8.373299], [1.08121, 0.014462, 7.348429], [1.148378, 3.020691, 6.432878], [2.375263, 0.988036, 5.200121], [3.967506, 9.074306, 14.534581], [5.185221, 7.025405, 15.767975], [5.254259, -0.000897, 16.686515], [3.661648, 8.029476, 17.695744], [2.084845, 6.016436, 0.036695], [5.252399, 9.035879, 1.022393], [3.668183, 7.016018, 2.021502], [3.666098, 0.019101, 3.050894], [5.182012, 8.032833, 3.966572], [2.711794, 7.00208, 13.372986], [4.238749, 5.015495, 12.40048], [4.239908, 8.02854, 11.381039], [2.664532, 6.014717, 10.37187], [1.081263, 4.019935, 9.381027], [4.248003, 7.011571, 8.376293], [2.664705, 5.026133, 7.35069], [2.732473, 8.030057, 6.434287], [3.959188, 5.997477, 5.199427], [5.541143, 4.040086, 14.540507], [6.771831, 2.007248, 15.770795], [6.846748, 5.016457, 16.676512], [5.254114, 3.026868, 17.7068], [3.666732, 1.003151, 0.037785], [6.836704, 4.026412, 1.014838], [5.251465, 2.006069, 2.026402], [5.25117, 5.030362, 3.049772], [6.767832, 3.023951, 3.963688], [4.313296, 2.005191, 13.30398], [5.830844, -0.000994, 12.391459], [5.831339, 3.023168, 11.366493], [4.249296, 1.000583, 10.360731], [2.665919, 9.02818, 9.385344], [5.833198, 2.000582, 8.373193], [4.249129, 0.014438, 7.348661], [4.316362, 3.020719, 6.433788], [5.543874, 0.989018, 5.200877], [7.126768, 9.053947, 14.538475], [8.367831, 7.027396, 15.770812], [8.425366, 0.00046, 16.682477], [6.83689, 8.037096, 17.708096], [5.251443, 6.017352, 0.034645], [8.418763, 9.036444, 1.020352], [6.836681, 7.014538, 2.024002], [6.834638, 0.019015, 3.049861], [8.351459, 8.033899, 3.965631], [5.895425, 7.014331, 13.304453], [7.41256, 5.007416, 12.390336], [7.415532, 8.03328, 11.365196], [5.831535, 6.013227, 10.361599], [4.24948, 4.021106, 9.382807], [7.417366, 7.011208, 8.37394], [5.833046, 5.0259, 7.348103], [5.900839, 8.030512, 6.434914], [7.12848, 5.998477, 5.199513], [8.712239, 4.044373, 14.541141], [0.432601, 2.00828, 15.770549], [0.523672, 5.033952, 16.659875], [8.423694, 3.028192, 17.706344], [6.836602, 1.008161, 0.03949], [0.49872, 4.026811, 1.010423], [8.420467, 2.006183, 2.026213], [8.42092, 5.030723, 3.049262], [0.430918, 3.024542, 3.962718], [7.483461, 2.003573, 13.303317], [9.001889, -0.0049, 12.396521], [9.001187, 3.020646, 11.365489], [7.418449, 1.001224, 10.35804], [5.832268, 9.029318, 9.383595], [9.002804, 2.000215, 8.372915], [7.418266, 0.014511, 7.347184], [7.485265, 3.020888, 6.433552], [8.713647, 0.989603, 5.200817], [0.795581, 9.038757, 14.54278], [2.036913, 7.025743, 15.799757], [2.083933, -0.006743, 16.67836], [0.502999, 8.036832, 17.705246], [8.424732, 6.017741, 0.033298], [2.082336, 9.033275, 1.014415], [0.498985, 7.016116, 2.022357], [0.498011, 0.019322, 3.050589], [2.014408, 8.03303, 3.963882], [9.056239, 7.0102, 13.29884], [1.075352, 5.007837, 12.393053], [1.084027, 8.026436, 11.377031], [9.002626, 6.011486, 10.358901], [7.418178, 4.020573, 9.380357], [1.080767, 7.010783, 8.375357], [9.002557, 5.025577, 7.347121], [9.070504, 8.030548, 6.434668], [0.791153, 5.99862, 5.19911]]}, "relaxed_by_dft_angstrom": {"symbols": ["W", "W", "W", "W", "W", "W", "W", "W", "W", "W", "W", "W", "W", "W", "W", "W", "W", "W", "W", "W", "W", "W", "W", "W", "W", "W", "W", "W", "W", "W", "W", "W", "W", "W", "W", "W", "W", "W", "W", "W", "W", "W", "W", "W", "W", "W", "W", "W", "W", "W", "W", "W", "W", "W", "W", "W", "W", "W", "W", "W", "W", "W", "W", "W", "W", "W", "W", "W", "W", "W", "W", "W", "W", "W", "W", "W", "W", "W", "W", "W", "W", "W", "W", "W", "W", "W", "W", "W", "W", "W", "W", "Tc", "W", "W", "W", "W", "W", "W", "W", "W", "W", "W", "W", "W", "W", "W", "W", "W"], "cell": [[9.5064, 0.0, 0.0], [0.0, 10.020625, 0.0], [0.0, 0.0, 18.675206]], "positions": [[2.365651, 4.041537, 14.546635], [3.59852, 2.003258, 15.769327], [3.674206, 5.009787, 16.67796], [2.07747, 3.029155, 17.702914], [0.493778, 1.007022, 0.039299], [3.661821, 4.024198, 1.015435], [2.077497, 2.004285, 2.02485], [2.079999, 5.029449, 3.047831], [3.594693, 3.022366, 3.965144], [1.151425, 2.003061, 13.304751], [2.664715, -0.006201, 12.393844], [2.668672, 3.021993, 11.366312], [1.086739, 1.000531, 10.3605], [9.00926, 9.03043, 9.383143], [2.670752, 2.000728, 8.372722], [1.085515, 0.015734, 7.347983], [1.15499, 3.020506, 6.432213], [2.374552, 0.986061, 5.200318], [3.974852, 9.077979, 14.523684], [5.182093, 7.025584, 15.768623], [5.248753, -0.001142, 16.68954], [3.656236, 8.031446, 17.69438], [2.079972, 6.015746, 0.037741], [5.24714, 9.034103, 1.022359], [3.663045, 7.015061, 2.021668], [3.660856, 0.018343, 3.050321], [5.1742, 8.031131, 3.970741], [2.711928, 7.00608, 13.357055], [4.242031, 5.013948, 12.401228], [4.247681, 8.029379, 11.379044], [2.6698, 6.013998, 10.369837], [1.086842, 4.020587, 9.379901], [4.254275, 7.012541, 8.376262], [2.66909, 5.026998, 7.35108], [2.737762, 8.030174, 6.433899], [3.957148, 5.993869, 5.198296], [5.537211, 4.040718, 14.541965], [6.765324, 2.005114, 15.769689], [6.8438, 5.017002, 16.677373], [5.247833, 3.026743, 17.70573], [3.660776, 1.003073, 0.037864], [6.831791, 4.025404, 1.015698], [5.24675, 2.005006, 2.02699], [5.248344, 5.028935, 3.050415], [6.763733, 3.020941, 3.964633], [4.317012, 2.008828, 13.303646], [5.835161, -0.00066, 12.391536], [5.837745, 3.023339, 11.366154], [4.255328, 1.002772, 10.359752], [2.670821, 9.030049, 9.384027], [5.839595, 2.000993, 8.371999], [4.254026, 0.015401, 7.348646], [4.322163, 3.020626, 6.433294], [5.543647, 0.985149, 5.199865], [7.128501, 9.05409, 14.538449], [8.358989, 7.026708, 15.773927], [8.421698, -0.00155, 16.68292], [6.829752, 8.03577, 17.707875], [5.245712, 6.016027, 0.035521], [8.413787, 9.036242, 1.019759], [6.831529, 7.014241, 2.0263], [6.829566, 0.019231, 3.048354], [8.344775, 8.034017, 3.968917], [5.901274, 7.011018, 13.305133], [7.417583, 5.006722, 12.391489], [7.421747, 8.033905, 11.367507], [5.836381, 6.013866, 10.36255], [4.255064, 4.022547, 9.383085], [7.423096, 7.012071, 8.374462], [5.837288, 5.027016, 7.348386], [5.905702, 8.029984, 6.435096], [7.126808, 5.995057, 5.198995], [8.709372, 4.043638, 14.542533], [0.426763, 2.006581, 15.77119], [0.52685, 5.039535, 16.658596], [8.417155, 3.026788, 17.704446], [6.832146, 1.007585, 0.038067], [0.493453, 4.02756, 1.010676], [8.41579, 2.0054, 2.026317], [8.417193, 5.029408, 3.049731], [0.426838, 3.023572, 3.963908], [7.48846, 2.00465, 13.30379], [9.007656, -0.005091, 12.396978], [9.006294, 3.020423, 11.36638], [7.423623, 1.001864, 10.358635], [5.838547, 9.031154, 9.382728], [9.008235, 2.000715, 8.372858], [7.423031, 0.01587, 7.346105], [7.491185, 3.022795, 6.43379], [8.710842, 0.988175, 5.199415], [0.796818, 9.03416, 14.546747], [2.036365, 7.033483, 15.799031], [2.077961, -0.002323, 16.680112], [0.496065, 8.038418, 17.709391], [8.420736, 6.017605, 0.033352], [2.076378, 9.031581, 1.014704], [0.494517, 7.014636, 2.024124], [0.492072, 0.018609, 3.050394], [2.006562, 8.03237, 3.967088], [9.062809, 7.005728, 13.300469], [1.078664, 5.005109, 12.389417], [1.087028, 8.028907, 11.375839], [9.006719, 6.01216, 10.358707], [7.423483, 4.021407, 9.380722], [1.086557, 7.011616, 8.374988], [9.006726, 5.026966, 7.347463], [9.07584, 8.029389, 6.434447], [0.790905, 5.995904, 5.200023]]}}, {"cell": "Σ5(310) tilt boundary with one Tc", "site": "in place of one W, 0.0 Å from site 3, 13 neighbours at 2.66–3.18 Å and the next at 4.09", "energy_from_the_grain_eV": -0.322, "k_mesh": [4, 3, 2], "energy_eV": -1117892.0636778087, "stress_GPa": [[5.6766, -0.0262, -0.0448], [-0.0262, 3.6734, 0.1076], [-0.0448, 0.1076, 0.5261]], "total_site_moment_bohr_magnetons": 0.0, "start_made_by": "relaxation in the learned potential PET-OMat", "start_angstrom": {"symbols": ["W", "W", "W", "W", "W", "W", "W", "W", "W", "W", "W", "W", "W", "W", "W", "W", "W", "W", "W", "W", "W", "W", "W", "W", "W", "W", "W", "W", "W", "W", "W", "W", "W", "W", "W", "W", "W", "W", "W", "W", "W", "W", "W", "W", "W", "W", "W", "W", "W", "W", "W", "W", "W", "W", "W", "W", "W", "W", "W", "W", "W", "Tc", "W", "W", "W", "W", "W", "W", "W", "W", "W", "W", "W", "W", "W", "W", "W", "W", "W", "W", "W", "W", "W", "W", "W", "W", "W", "W", "W", "W", "W", "W", "W", "W", "W", "W", "W", "W", "W", "W", "W", "W", "W", "W", "W", "W", "W", "W"], "cell": [[9.5064, 0.0, 0.0], [0.0, 10.020625, 0.0], [0.0, 0.0, 18.675206]], "positions": [[2.373975, 4.041231, 14.540038], [3.595091, 2.009111, 15.771163], [3.661839, 5.013144, 16.686008], [2.07671, 3.028619, 17.712831], [0.488165, 1.008186, 0.043836], [3.659058, 4.028863, 1.022918], [2.07291, 2.006899, 2.028611], [2.077302, 5.032532, 3.056353], [3.594228, 3.01907, 3.962875], [1.153723, 2.003635, 13.304884], [2.670101, -0.001822, 12.390587], [2.672923, 3.02103, 11.36437], [1.090218, 1.000845, 10.356656], [9.012214, 9.027876, 9.378719], [2.675231, 1.999178, 8.368204], [1.085257, 0.01239, 7.345351], [1.158547, 3.021302, 6.430594], [2.379503, 0.984866, 5.200981], [3.958905, 9.051114, 14.538403], [5.180062, 7.019772, 15.772924], [5.245798, 0.002019, 16.687259], [3.660209, 8.037233, 17.711281], [2.073564, 6.019459, 0.047413], [5.245445, 9.039813, 1.023884], [3.658801, 7.020269, 2.034826], [3.664604, 0.023436, 3.048424], [5.182527, 8.053478, 3.969425], [2.738296, 7.013465, 13.30572], [4.254662, 5.007876, 12.390107], [4.256813, 8.031393, 11.366116], [2.673938, 6.009966, 10.358012], [1.091159, 4.018105, 9.377476], [4.25518, 7.006697, 8.374548], [2.676249, 5.021691, 7.343939], [2.737051, 8.029542, 6.435649], [3.962741, 6.00839, 5.198096], [5.543045, 4.041272, 14.53973], [6.763901, 2.009467, 15.770984], [6.830877, 5.013412, 16.687591], [5.245795, 3.02907, 17.712039], [3.660221, 1.008107, 0.042933], [6.827841, 4.025445, 1.024615], [5.240684, 2.011385, 2.026245], [5.24888, 5.032596, 3.060802], [6.759775, 3.00608, 3.963215], [4.32264, 2.003603, 13.305109], [5.838911, -0.001971, 12.39068], [5.841549, 3.020591, 11.364287], [4.258528, 1.000475, 10.357432], [2.673929, 9.028798, 9.380174], [5.843682, 1.997452, 8.367841], [4.256455, 0.012767, 7.34617], [4.335241, 3.00868, 6.42326], [5.561619, 0.94002, 5.186644], [7.127334, 9.051539, 14.539525], [8.348419, 7.019768, 15.77282], [8.41488, 0.0027, 16.685884], [6.829918, 8.03997, 17.714059], [5.243052, 6.02066, 0.047443], [8.415649, 9.036098, 1.016482], [6.825558, 7.021888, 2.029746], [6.822839, 0.029035, 3.015004], [8.310961, 8.075119, 3.965766], [5.907142, 7.013091, 13.305748], [7.423901, 5.00773, 12.390314], [7.425725, 8.03125, 11.366263], [5.843192, 6.009893, 10.3581], [4.259934, 4.01697, 9.376741], [7.426686, 7.007666, 8.373204], [5.843042, 5.02078, 7.344398], [5.899481, 8.023494, 6.438717], [7.130729, 6.007893, 5.199506], [8.711656, 4.041284, 14.540118], [0.425885, 2.009401, 15.77134], [0.493519, 5.013577, 16.686402], [8.414795, 3.028474, 17.713703], [6.82784, 1.00915, 0.04219], [0.489374, 4.029036, 1.0239], [8.408012, 2.002827, 2.030685], [8.413955, 5.035688, 3.061952], [0.41914, 3.018514, 3.96576], [7.491242, 2.0037, 13.305159], [9.007816, -0.001917, 12.390286], [9.010719, 3.021212, 11.364711], [7.427802, 1.000213, 10.357231], [5.843092, 9.028029, 9.379849], [9.011988, 1.998628, 8.370142], [7.423422, 0.00925, 7.344292], [7.497121, 3.016265, 6.427792], [8.719986, 0.982323, 5.215624], [0.790268, 9.051289, 14.538733], [2.011751, 7.019659, 15.77357], [2.077175, 0.00277, 16.686574], [0.491813, 8.037693, 17.712977], [8.411689, 6.019296, 0.047243], [2.076514, 9.036162, 1.02266], [0.483497, 7.023276, 2.038495], [0.485003, 0.024793, 3.048877], [2.001217, 8.041449, 3.969705], [9.075815, 7.013588, 13.305821], [1.085907, 5.007931, 12.39061], [1.087976, 8.031458, 11.365756], [9.012363, 6.010266, 10.35803], [7.428409, 4.017299, 9.377718], [1.087544, 7.008759, 8.370704], [9.011057, 5.023332, 7.345851], [9.073594, 8.026026, 6.425422], [0.78993, 5.998284, 5.20016]]}, "relaxed_by_dft_angstrom": {"symbols": ["W", "W", "W", "W", "W", "W", "W", "W", "W", "W", "W", "W", "W", "W", "W", "W", "W", "W", "W", "W", "W", "W", "W", "W", "W", "W", "W", "W", "W", "W", "W", "W", "W", "W", "W", "W", "W", "W", "W", "W", "W", "W", "W", "W", "W", "W", "W", "W", "W", "W", "W", "W", "W", "W", "W", "W", "W", "W", "W", "W", "W", "Tc", "W", "W", "W", "W", "W", "W", "W", "W", "W", "W", "W", "W", "W", "W", "W", "W", "W", "W", "W", "W", "W", "W", "W", "W", "W", "W", "W", "W", "W", "W", "W", "W", "W", "W", "W", "W", "W", "W", "W", "W", "W", "W", "W", "W", "W", "W"], "cell": [[9.5064, 0.0, 0.0], [0.0, 10.020625, 0.0], [0.0, 0.0, 18.675206]], "positions": [[2.373447, 4.046039, 14.540185], [3.590478, 2.008138, 15.769842], [3.660144, 5.013013, 16.687065], [2.07242, 3.029268, 17.710519], [0.485376, 1.008901, 0.044216], [3.656058, 4.029633, 1.023518], [2.069254, 2.005963, 2.02703], [2.074767, 5.030485, 3.058216], [3.59243, 3.016786, 3.964246], [1.159015, 2.005662, 13.306362], [2.673276, -0.001572, 12.390377], [2.676349, 3.022087, 11.363727], [1.093347, 1.00261, 10.35714], [9.015618, 9.029568, 9.379696], [2.678756, 1.999534, 8.366506], [1.088044, 0.012936, 7.345524], [1.161035, 3.018859, 6.428675], [2.382533, 0.980574, 5.199166], [3.959718, 9.053823, 14.536879], [5.177143, 7.019374, 15.772811], [5.24175, 0.002445, 16.68955], [3.655713, 8.037841, 17.710677], [2.06981, 6.019149, 0.047822], [5.244369, 9.040809, 1.026766], [3.657661, 7.020087, 2.033869], [3.665983, 0.022646, 3.048862], [5.173654, 8.044254, 3.973396], [2.742658, 7.01473, 13.308228], [4.257457, 5.007752, 12.389599], [4.259209, 8.0319, 11.366724], [2.677295, 6.011384, 10.356585], [1.094008, 4.019478, 9.375515], [4.257997, 7.006451, 8.372457], [2.677249, 5.021101, 7.341065], [2.736036, 8.029964, 6.434996], [3.959788, 6.005989, 5.200797], [5.542082, 4.04324, 14.539402], [6.759793, 2.00814, 15.772674], [6.828688, 5.013944, 16.687226], [5.241451, 3.029507, 17.711483], [3.657102, 1.009408, 0.043201], [6.824432, 4.02784, 1.025105], [5.237332, 2.014265, 2.023983], [5.246989, 5.031711, 3.059803], [6.75508, 3.001912, 3.963624], [4.326856, 2.005777, 13.305103], [5.842009, -0.001865, 12.390564], [5.845238, 3.021772, 11.363905], [4.260876, 1.001925, 10.357933], [2.676574, 9.029572, 9.379765], [5.846384, 1.998263, 8.368383], [4.259679, 0.013182, 7.348002], [4.337626, 3.004416, 6.420249], [5.570737, 0.929773, 5.189922], [7.126922, 9.052578, 14.539051], [8.346022, 7.019276, 15.772095], [8.410808, 0.002972, 16.687378], [6.825689, 8.039757, 17.713308], [5.238958, 6.021358, 0.047113], [8.413537, 9.03499, 1.016607], [6.823628, 7.024225, 2.031945], [6.827034, 0.033141, 3.009227], [8.314488, 8.068675, 3.972708], [5.910362, 7.013835, 13.306354], [7.42617, 5.007488, 12.389066], [7.428931, 8.032035, 11.367422], [5.845722, 6.011004, 10.357925], [4.2623, 4.018748, 9.374766], [7.428435, 7.007847, 8.374186], [5.844167, 5.0214, 7.341867], [5.902279, 8.025884, 6.440521], [7.128212, 6.012311, 5.194305], [8.71111, 4.044252, 14.539475], [0.420828, 2.009034, 15.770341], [0.491105, 5.01382, 16.686625], [8.409989, 3.027891, 17.713663], [6.825493, 1.009754, 0.042239], [0.486828, 4.029474, 1.024651], [8.405293, 2.002247, 2.031618], [8.410367, 5.03337, 3.060378], [0.416244, 3.01601, 3.966363], [7.495526, 2.005839, 13.307153], [9.010876, -0.001414, 12.391141], [9.013745, 3.021977, 11.36526], [7.430433, 1.001919, 10.35863], [5.845588, 9.028552, 9.381112], [9.014967, 2.000401, 8.370713], [7.42596, 0.010034, 7.34968], [7.497733, 3.013783, 6.428522], [8.721317, 0.976042, 5.213812], [0.790508, 9.049742, 14.536252], [2.008629, 7.018955, 15.775866], [2.073506, 0.003546, 16.68507], [0.488118, 8.038387, 17.711967], [8.406771, 6.020758, 0.047042], [2.074025, 9.036551, 1.022702], [0.481904, 7.021889, 2.03721], [0.486443, 0.022811, 3.048749], [2.001573, 8.038027, 3.969049], [9.078974, 7.013345, 13.30552], [1.088896, 5.007575, 12.388517], [1.091618, 8.032087, 11.366309], [9.014726, 6.011767, 10.3571], [7.430346, 4.018319, 9.376718], [1.090828, 7.009386, 8.370563], [9.011607, 5.023623, 7.34373], [9.06851, 8.025757, 6.428166], [0.791078, 5.998978, 5.201312]]}}, {"cell": "Σ5(310) tilt boundary with one Tc", "site": "in place of one W, 0.0 Å from site 2, 14 neighbours at 2.65–3.35 Å and the next at 4.25", "energy_from_the_grain_eV": -0.308, "k_mesh": [4, 3, 2], "energy_eV": -1117892.0483107106, "stress_GPa": [[5.5622, 0.0, -0.0524], [0.0, 3.5534, 0.0], [-0.0524, 0.0, 0.637]], "total_site_moment_bohr_magnetons": 0.0, "start_made_by": "relaxation in the learned potential PET-OMat", "start_angstrom": {"symbols": ["W", "W", "W", "W", "W", "W", "W", "W", "W", "W", "W", "W", "W", "W", "W", "W", "W", "W", "W", "W", "W", "W", "W", "W", "W", "W", "W", "W", "W", "W", "W", "W", "W", "W", "W", "W", "W", "W", "W", "W", "W", "W", "W", "W", "W", "W", "W", "W", "W", "W", "W", "W", "W", "W", "W", "W", "W", "W", "W", "W", "W", "W", "W", "W", "W", "W", "W", "W", "W", "W", "W", "Tc", "W", "W", "W", "W", "W", "W", "W", "W", "W", "W", "W", "W", "W", "W", "W", "W", "W", "W", "W", "W", "W", "W", "W", "W", "W", "W", "W", "W", "W", "W", "W", "W", "W", "W", "W", "W"], "cell": [[9.5064, 0.0, 0.0], [0.0, 10.020625, 0.0], [0.0, 0.0, 18.675206]], "positions": [[2.374177, 4.04033, 14.537868], [3.594962, 2.005959, 15.770673], [3.661913, 5.010179, 16.685457], [2.07605, 3.024769, 17.712932], [0.489892, 1.003808, 0.044215], [3.658546, 4.022041, 1.02148], [2.074546, 2.001993, 2.030581], [2.075836, 5.02915, 3.055012], [3.593729, 3.026288, 3.967332], [1.153392, 2.005959, 13.305065], [2.670666, 0.000158, 12.389305], [2.672303, 3.024769, 11.362805], [1.090133, 1.004459, 10.357787], [9.012241, 9.03318, 9.378698], [2.673807, 2.001993, 8.36995], [1.087131, 0.019572, 7.34678], [1.154625, 3.026288, 6.4332], [2.374177, 0.989049, 5.200265], [3.95872, 9.051215, 14.537757], [5.178943, 7.016231, 15.771221], [5.246884, 0.000187, 16.685742], [3.660162, 8.034379, 17.711438], [2.072782, 6.014572, 0.045047], [5.242511, 9.03318, 1.021834], [3.658495, 7.012495, 2.030922], [3.661223, 0.019572, 3.053751], [5.173645, 8.033486, 3.964272], [2.738625, 7.016358, 13.30444], [4.255345, 5.010292, 12.389459], [4.25707, 8.034049, 11.362869], [2.675571, 6.014572, 10.355484], [1.089807, 4.022041, 9.379052], [4.263861, 7.012427, 8.364135], [2.672518, 5.02915, 7.345519], [2.739559, 8.033475, 6.432897], [3.963389, 6.004096, 5.205164], [5.54317, 4.040633, 14.537904], [6.764124, 2.006251, 15.771333], [6.830822, 5.010258, 16.687154], [5.245712, 3.024659, 17.71261], [3.65822, 1.004459, 0.042745], [6.82901, 4.023971, 1.028003], [5.2445, 2.004414, 2.0312], [5.244393, 5.032526, 3.063253], [6.75706, 3.021837, 3.969427], [4.322692, 2.005959, 13.304466], [5.8393, -0.00021, 12.388547], [5.840622, 3.024735, 11.362243], [4.258461, 1.003808, 10.356317], [2.67557, 9.031972, 9.376863], [5.842291, 2.0048, 8.367933], [4.257478, 0.015411, 7.342153], [4.328405, 3.026728, 6.432642], [5.542455, 0.986764, 5.200681], [7.127377, 9.051353, 14.537868], [8.347778, 7.016219, 15.771949], [8.415454, -0.00021, 16.68719], [6.829464, 8.034661, 17.711393], [5.24234, 6.013583, 0.045351], [8.411234, 9.031855, 1.026684], [6.826068, 7.014614, 2.027864], [6.832166, 0.015246, 3.056631], [8.326893, 8.019459, 3.977335], [5.906976, 7.016219, 13.303789], [7.423932, 5.010258, 12.388583], [7.425289, 8.034661, 11.364344], [5.842614, 6.01339, 10.352759], [4.258992, 4.02269, 9.376096], [7.428685, 7.014614, 8.372667], [5.851911, 5.033597, 7.325291], [5.92786, 8.019459, 6.423197], [7.127377, 5.980939, 5.200265], [8.711584, 4.040633, 14.537833], [0.425662, 2.005959, 15.771272], [0.493009, 5.010292, 16.686278], [8.414131, 3.024735, 17.713493], [6.827716, 1.004559, 0.044233], [0.48936, 4.02269, 1.024436], [8.412462, 2.0048, 2.032598], [8.402843, 5.033597, 3.07524], [0.419949, 3.026728, 3.96789], [7.49063, 2.006251, 13.304404], [9.00787, 0.000187, 12.389995], [9.009041, 3.024659, 11.363127], [7.427037, 1.004559, 10.356298], [5.843519, 9.031855, 9.373848], [9.010253, 2.004414, 8.369331], [7.422588, 0.015246, 7.3439], [7.497694, 3.021837, 6.431105], [8.712299, 0.986764, 5.19985], [0.789634, 9.051215, 14.53798], [2.009729, 7.016358, 15.771298], [2.077688, 0.000158, 16.686432], [0.491283, 8.034049, 17.712868], [8.412139, 6.01339, 0.047773], [2.072783, 9.031972, 1.023669], [0.484492, 7.012427, 2.036396], [0.490876, 0.015411, 3.058378], [2.008795, 8.033475, 3.967635], [9.075811, 7.016231, 13.304517], [1.086441, 5.010179, 12.39028], [1.088191, 8.034379, 11.364299], [9.012413, 6.013583, 10.355181], [7.425743, 4.023971, 9.372529], [1.089858, 7.012495, 8.369609], [9.010361, 5.032526, 7.337277], [9.081109, 8.033486, 6.43626], [0.784965, 6.004096, 5.195367]]}, "relaxed_by_dft_angstrom": {"symbols": ["W", "W", "W", "W", "W", "W", "W", "W", "W", "W", "W", "W", "W", "W", "W", "W", "W", "W", "W", "W", "W", "W", "W", "W", "W", "W", "W", "W", "W", "W", "W", "W", "W", "W", "W", "W", "W", "W", "W", "W", "W", "W", "W", "W", "W", "W", "W", "W", "W", "W", "W", "W", "W", "W", "W", "W", "W", "W", "W", "W", "W", "W", "W", "W", "W", "W", "W", "W", "W", "W", "W", "Tc", "W", "W", "W", "W", "W", "W", "W", "W", "W", "W", "W", "W", "W", "W", "W", "W", "W", "W", "W", "W", "W", "W", "W", "W", "W", "W", "W", "W", "W", "W", "W", "W", "W", "W", "W", "W"], "cell": [[9.5064, 0.0, 0.0], [0.0, 10.020625, 0.0], [0.0, 0.0, 18.675206]], "positions": [[2.374177, 4.042594, 14.537869], [3.58939, 2.006153, 15.77042], [3.657621, 5.009779, 16.686379], [2.071018, 3.024309, 17.712343], [0.48556, 1.005269, 0.044196], [3.65495, 4.022518, 1.023068], [2.070871, 2.002239, 2.030725], [2.073124, 5.029258, 3.057389], [3.591642, 3.02502, 3.968502], [1.158964, 2.006153, 13.305317], [2.675073, 0.000132, 12.388445], [2.677335, 3.024309, 11.363394], [1.094408, 1.006082, 10.35802], [9.016484, 9.033791, 9.378241], [2.677482, 2.002239, 8.369807], [1.090547, 0.01957, 7.34745], [1.156711, 3.02502, 6.432029], [2.374177, 0.987375, 5.200266], [3.959001, 9.051107, 14.537692], [5.173649, 7.015051, 15.771289], [5.242531, 7.5e-05, 16.68644], [3.65527, 8.034712, 17.710668], [2.068959, 6.01506, 0.046234], [5.238269, 9.033791, 1.022291], [3.654124, 7.012742, 2.030837], [3.657806, 0.01957, 3.053081], [5.16478, 8.036459, 3.966883], [2.743312, 7.015894, 13.304269], [4.259723, 5.010279, 12.388086], [4.26223, 8.0342, 11.363898], [2.679395, 6.01506, 10.354297], [1.093404, 4.022518, 9.377463], [4.267784, 7.012097, 8.364436], [2.675229, 5.029258, 7.343142], [2.74174, 8.032095, 6.431647], [3.961518, 6.004015, 5.205707], [5.5432, 4.042883, 14.537438], [6.758329, 2.006343, 15.770668], [6.826914, 5.009457, 16.687678], [5.240651, 3.024805, 17.711929], [3.653946, 1.006082, 0.042512], [6.825608, 4.025739, 1.02879], [5.240804, 2.005258, 2.031475], [5.243105, 5.033652, 3.060017], [6.754179, 3.019166, 3.971826], [4.327769, 2.006145, 13.305124], [5.843637, -0.000603, 12.387788], [5.845585, 3.024746, 11.363261], [4.262794, 1.005269, 10.356335], [2.679286, 9.032761, 9.37801], [5.846762, 2.004858, 8.368927], [4.261252, 0.01526, 7.342986], [4.33188, 3.023826, 6.431251], [5.54389, 0.984255, 5.203061], [7.127377, 9.053167, 14.537869], [8.341524, 7.015781, 15.770546], [8.411117, -0.000603, 16.68795], [6.824463, 8.033997, 17.712728], [5.238217, 6.015155, 0.045684], [8.406938, 9.032213, 1.027449], [6.820991, 7.016089, 2.032029], [6.830345, 0.013814, 3.05602], [8.330416, 8.015355, 3.977128], [5.91323, 7.015781, 13.305191], [7.427839, 5.009457, 12.388059], [7.43029, 8.033997, 11.363009], [5.847619, 6.014333, 10.35285], [4.262346, 4.022584, 9.375107], [7.433762, 7.016089, 8.368502], [5.855841, 5.032469, 7.328771], [5.924338, 8.015355, 6.423404], [7.127377, 5.981674, 5.200266], [8.711553, 4.042883, 14.5383], [0.420585, 2.006145, 15.770614], [0.488631, 5.010279, 16.687652], [8.409168, 3.024746, 17.712476], [6.823504, 1.005582, 0.044216], [0.486008, 4.022584, 1.025424], [8.407991, 2.004858, 2.031604], [8.398912, 5.032469, 3.07176], [0.416474, 3.023826, 3.969281], [7.496425, 2.006343, 13.305069], [9.012222, 7.5e-05, 12.389297], [9.014102, 3.024805, 11.363808], [7.431249, 1.005582, 10.356315], [5.847815, 9.032213, 9.373083], [9.013949, 2.005258, 8.369056], [7.424409, 0.013814, 7.344511], [7.500574, 3.019166, 6.428705], [8.710863, 0.984255, 5.19747], [0.789352, 9.051107, 14.538046], [2.005042, 7.015894, 15.771469], [2.073281, 0.000132, 16.687292], [0.486124, 8.0342, 17.71184], [8.407134, 6.014333, 0.047681], [2.069068, 9.032761, 1.022521], [0.480569, 7.012097, 2.036095], [0.487101, 0.01526, 3.057545], [2.006614, 8.032095, 3.968884], [9.081105, 7.015051, 13.304449], [1.090732, 5.009779, 12.389359], [1.093084, 8.034712, 11.36507], [9.016536, 6.015155, 10.354847], [7.429145, 4.025739, 9.371741], [1.094229, 7.012742, 8.369694], [9.011648, 5.033652, 7.340514], [9.089974, 8.036459, 6.433648], [0.786836, 6.004015, 5.194824]]}}, {"cell": "clean Σ5(210) tilt boundary", "k_mesh": [4, 5, 2], "energy_eV": -873348.3189772194, "stress_GPa": [[3.3706, -0.0, -0.0], [-0.0, 5.5311, -0.2072], [-0.0, -0.2072, -0.4242]], "total_site_moment_bohr_magnetons": 0.0, "start_made_by": "relaxation in the learned potential PET-OMat", "start_angstrom": {"symbols": ["W", "W", "W", "W", "W", "W", "W", "W", "W", "W", "W", "W", "W", "W", "W", "W", "W", "W", "W", "W", "W", "W", "W", "W", "W", "W", "W", "W", "W", "W", "W", "W", "W", "W", "W", "W", "W", "W", "W", "W", "W", "W", "W", "W", "W", "W", "W", "W", "W", "W", "W", "W", "W", "W", "W", "W", "W", "W", "W", "W", "W", "W", "W", "W", "W", "W", "W", "W", "W", "W", "W", "W", "W", "W", "W", "W", "W", "W", "W", "W", "W", "W", "W", "W"], "cell": [[9.5064, 0.0, 0.0], [0.0, 7.085652, -0.0], [0.0, 3.306638, 20.520443]], "positions": [[3.970209, 3.600212, 15.519647], [0.779628, 8.123897, 16.835357], [2.358479, 5.814654, 17.08991], [0.761426, 3.705088, 18.057112], [2.355851, 8.637612, 18.879548], [0.770476, 6.485884, 19.421484], [2.352271, 4.395196, 20.117152], [0.767871, 5.997324, 0.43363], [2.354876, 3.906635, 1.129298], [0.771451, 1.754907, 1.671234], [2.345826, 6.687431, 2.49367], [0.774079, 4.577866, 3.460872], [2.364028, 2.268622, 3.715425], [8.723409, 6.792307, 5.031135], [2.373225, 8.440734, 14.781387], [0.788469, 6.260238, 14.281491], [2.377151, 4.167662, 13.43645], [0.790632, 9.103131, 12.713477], [2.374877, 6.957608, 12.073892], [0.790309, 4.85036, 11.343354], [2.374733, 2.725587, 10.60598], [0.790333, 7.666932, 9.944802], [2.374709, 5.542159, 9.207428], [0.790477, 3.434911, 8.47689], [2.375032, 1.289388, 7.837305], [0.792751, 6.224857, 7.114332], [2.372869, 4.132281, 6.269291], [0.788825, 1.951785, 5.769395], [7.139009, 3.600212, 15.519647], [3.948428, 8.123897, 16.835357], [5.527279, 5.814654, 17.08991], [3.930226, 3.705088, 18.057112], [5.524651, 8.637612, 18.879548], [3.939276, 6.485884, 19.421484], [5.521071, 4.395196, 20.117152], [3.936671, 5.997324, 0.43363], [5.523676, 3.906635, 1.129298], [3.940251, 1.754907, 1.671234], [5.514626, 6.687431, 2.49367], [3.942879, 4.577866, 3.460872], [5.532828, 2.268622, 3.715425], [2.385809, 6.792307, 5.031135], [5.542025, 8.440734, 14.781387], [3.957269, 6.260238, 14.281491], [5.545951, 4.167662, 13.43645], [3.959432, 9.103131, 12.713477], [5.543677, 6.957608, 12.073892], [3.959109, 4.85036, 11.343354], [5.543533, 2.725587, 10.60598], [3.959133, 7.666932, 9.944802], [5.543509, 5.542159, 9.207428], [3.959277, 3.434911, 8.47689], [5.543832, 1.289388, 7.837305], [3.961551, 6.224857, 7.114332], [5.541669, 4.132281, 6.269291], [3.957625, 1.951785, 5.769395], [0.801409, 3.600212, 15.519647], [7.117228, 8.123897, 16.835357], [8.696079, 5.814654, 17.08991], [7.099026, 3.705088, 18.057112], [8.693451, 8.637612, 18.879548], [7.108076, 6.485884, 19.421484], [8.689871, 4.395196, 20.117152], [7.105471, 5.997324, 0.43363], [8.692476, 3.906635, 1.129298], [7.109051, 1.754907, 1.671234], [8.683426, 6.687431, 2.49367], [7.111679, 4.577866, 3.460872], [8.701628, 2.268622, 3.715425], [5.554609, 6.792307, 5.031135], [8.710825, 8.440734, 14.781387], [7.126069, 6.260238, 14.281491], [8.714751, 4.167662, 13.43645], [7.128232, 9.103131, 12.713477], [8.712477, 6.957608, 12.073892], [7.127909, 4.85036, 11.343354], [8.712333, 2.725587, 10.60598], [7.127933, 7.666932, 9.944802], [8.712309, 5.542159, 9.207428], [7.128077, 3.434911, 8.47689], [8.712632, 1.289388, 7.837305], [7.130351, 6.224857, 7.114332], [8.710469, 4.132281, 6.269291], [7.126425, 1.951785, 5.769395]]}, "relaxed_by_dft_angstrom": {"symbols": ["W", "W", "W", "W", "W", "W", "W", "W", "W", "W", "W", "W", "W", "W", "W", "W", "W", "W", "W", "W", "W", "W", "W", "W", "W", "W", "W", "W", "W", "W", "W", "W", "W", "W", "W", "W", "W", "W", "W", "W", "W", "W", "W", "W", "W", "W", "W", "W", "W", "W", "W", "W", "W", "W", "W", "W", "W", "W", "W", "W", "W", "W", "W", "W", "W", "W", "W", "W", "W", "W", "W", "W", "W", "W", "W", "W", "W", "W", "W", "W", "W", "W", "W", "W"], "cell": [[9.5064, 0.0, 0.0], [0.0, 7.085652, 0.0], [0.0, 3.306638, 20.520443]], "positions": [[3.996915, 3.588903, 15.539296], [0.775267, 8.171619, 16.817255], [2.34788, 5.810677, 17.122332], [0.736823, 3.701571, 18.064305], [2.341086, 8.6205, 18.886133], [0.757346, 6.487982, 19.422564], [2.335511, 4.38627, 20.125752], [0.751111, 6.006249, 0.42503], [2.341746, 3.904537, 1.128218], [0.756686, 1.772019, 1.664649], [2.321223, 6.690948, 2.486477], [0.76348, 4.581842, 3.42845], [2.359667, 2.2209, 3.733527], [8.750115, 6.803617, 5.011486], [2.380183, 8.383916, 14.762069], [0.794782, 6.221426, 14.262288], [2.389247, 4.145923, 13.441897], [0.799712, 9.100869, 12.711982], [2.382005, 6.95183, 12.055969], [0.797826, 4.84338, 11.342468], [2.383155, 2.723658, 10.603787], [0.798755, 7.668861, 9.946995], [2.382226, 5.549139, 9.208314], [0.797605, 3.440689, 8.494813], [2.384112, 1.29165, 7.8388], [0.804847, 6.246596, 7.108885], [2.379182, 4.171093, 6.288494], [0.795783, 2.008603, 5.788713], [7.165715, 3.588903, 15.539296], [3.944067, 8.171619, 16.817255], [5.51668, 5.810677, 17.122332], [3.905623, 3.701571, 18.064305], [5.509886, 8.6205, 18.886133], [3.926146, 6.487982, 19.422564], [5.504311, 4.38627, 20.125752], [3.919911, 6.006249, 0.42503], [5.510546, 3.904537, 1.128218], [3.925486, 1.772019, 1.664649], [5.490023, 6.690948, 2.486477], [3.93228, 4.581842, 3.42845], [5.528467, 2.2209, 3.733527], [2.412515, 6.803617, 5.011486], [5.548983, 8.383916, 14.762069], [3.963582, 6.221426, 14.262288], [5.558047, 4.145923, 13.441897], [3.968512, 9.100869, 12.711982], [5.550805, 6.95183, 12.055969], [3.966626, 4.84338, 11.342468], [5.551955, 2.723658, 10.603787], [3.967555, 7.668861, 9.946995], [5.551026, 5.549139, 9.208314], [3.966405, 3.440689, 8.494813], [5.552912, 1.29165, 7.8388], [3.973647, 6.246596, 7.108885], [5.547982, 4.171093, 6.288494], [3.964583, 2.008603, 5.788713], [0.828115, 3.588903, 15.539296], [7.112867, 8.171619, 16.817255], [8.68548, 5.810677, 17.122332], [7.074423, 3.701571, 18.064305], [8.678686, 8.6205, 18.886133], [7.094946, 6.487982, 19.422564], [8.673111, 4.38627, 20.125752], [7.088711, 6.006249, 0.42503], [8.679346, 3.904537, 1.128218], [7.094286, 1.772019, 1.664649], [8.658823, 6.690948, 2.486477], [7.10108, 4.581842, 3.42845], [8.697267, 2.2209, 3.733527], [5.581315, 6.803617, 5.011486], [8.717783, 8.383916, 14.762069], [7.132382, 6.221426, 14.262288], [8.726847, 4.145923, 13.441897], [7.137312, 9.100869, 12.711982], [8.719605, 6.95183, 12.055969], [7.135426, 4.84338, 11.342468], [8.720755, 2.723658, 10.603787], [7.136355, 7.668861, 9.946995], [8.719826, 5.549139, 9.208314], [7.135205, 3.440689, 8.494813], [8.721712, 1.29165, 7.8388], [7.142447, 6.246596, 7.108885], [8.716782, 4.171093, 6.288494], [7.133383, 2.008603, 5.788713]]}}, {"cell": "Σ5(210) tilt boundary with one Tc", "site": "in place of one W, 0.1 Å from site 2, 12 neighbours at 2.52–3.19 Å and the next at 4.09", "energy_from_the_grain_eV": -0.903, "k_mesh": [4, 5, 2], "energy_eV": -868361.2709974489, "stress_GPa": [[4.2054, -0.0056, -0.0991], [-0.0056, 5.652, -0.1202], [-0.0991, -0.1202, 0.5177]], "total_site_moment_bohr_magnetons": 0.0, "start_made_by": "relaxation in the learned potential PET-OMat", "start_angstrom": {"symbols": ["W", "W", "W", "W", "W", "W", "W", "W", "W", "W", "W", "W", "W", "W", "W", "W", "W", "W", "W", "W", "W", "W", "W", "W", "W", "W", "W", "W", "W", "W", "W", "W", "W", "W", "W", "W", "W", "W", "W", "W", "W", "W", "W", "W", "W", "W", "W", "W", "W", "W", "W", "W", "W", "W", "W", "W", "W", "W", "W", "W", "W", "W", "W", "W", "W", "W", "W", "W", "Tc", "W", "W", "W", "W", "W", "W", "W", "W", "W", "W", "W", "W", "W", "W", "W"], "cell": [[9.5064, 0.0, 0.0], [0.0, 7.085652, 0.0], [0.0, 3.306638, 20.520443]], "positions": [[4.007646, 3.589176, 15.546806], [0.776782, 8.176497, 16.82733], [2.347058, 5.815835, 17.131745], [0.731054, 3.710424, 18.076876], [2.339339, 8.62852, 18.896899], [0.754163, 6.495926, 19.442923], [2.329886, 4.397449, 20.140756], [0.746582, 6.017646, 0.445068], [2.335421, 3.915595, 1.141994], [0.745087, 1.787951, 1.701837], [2.321601, 6.715487, 2.486757], [0.750008, 4.60648, 3.47189], [2.366835, 2.255627, 3.738757], [8.753667, 6.823327, 5.028041], [2.385011, 8.375593, 14.766971], [0.799794, 6.214707, 14.266638], [2.395481, 4.135576, 13.445437], [0.804711, 9.089388, 12.714028], [2.3865, 6.939809, 12.05683], [0.802293, 4.830006, 11.342182], [2.388143, 2.70882, 10.604084], [0.802667, 7.654144, 9.942751], [2.386979, 5.534488, 9.205728], [0.801521, 3.42301, 8.489509], [2.384258, 1.277053, 7.83274], [0.806735, 6.230228, 7.09735], [2.377398, 4.153092, 6.291026], [0.782947, 2.000947, 5.759789], [7.175676, 3.588517, 15.548591], [3.946463, 8.179433, 16.826391], [5.516551, 5.816225, 17.131556], [3.901901, 3.710335, 18.075158], [5.510585, 8.62864, 18.896744], [3.924614, 6.495412, 19.434257], [5.50626, 4.397511, 20.140041], [3.918067, 6.015202, 0.432337], [5.514811, 3.915776, 1.14146], [3.924485, 1.784831, 1.674321], [5.484602, 6.715551, 2.485401], [3.931919, 4.607266, 3.438593], [5.522267, 2.255378, 3.738699], [2.404861, 6.814609, 5.012024], [5.554223, 8.375754, 14.766969], [3.968656, 6.214932, 14.267706], [5.564627, 4.135561, 13.44545], [3.973637, 9.089065, 12.713646], [5.555603, 6.939837, 12.056811], [3.971236, 4.83077, 11.342217], [5.556524, 2.708873, 10.603946], [3.972029, 7.653935, 9.941348], [5.555145, 5.534638, 9.205554], [3.970531, 3.423108, 8.494238], [5.560953, 1.277156, 7.831762], [3.9774, 6.227445, 7.097619], [5.556382, 4.152949, 6.290815], [3.966919, 1.994369, 5.786703], [0.840507, 3.58839, 15.548884], [7.115984, 8.17706, 16.827226], [8.685008, 5.815571, 17.13729], [7.073448, 3.710528, 18.076485], [8.678287, 8.629555, 18.89854], [7.095138, 6.495974, 19.442666], [8.671572, 4.39964, 20.151423], [7.089968, 6.017668, 0.444738], [8.67857, 3.921308, 1.147028], [7.103334, 1.788419, 1.700762], [8.655657, 6.717856, 2.50111], [7.113089, 4.60585, 3.469931], [8.697988, 2.300396, 3.733589], [5.594252, 6.814224, 5.010568], [8.722875, 8.376319, 14.767038], [7.137505, 6.214704, 14.266834], [8.733355, 4.135979, 13.446801], [7.142587, 9.089295, 12.713943], [8.724191, 6.939913, 12.057366], [7.140101, 4.830043, 11.342164], [8.72558, 2.709149, 10.603581], [7.141051, 7.654153, 9.942562], [8.724164, 5.535879, 9.207076], [7.139676, 3.423042, 8.489235], [8.725398, 1.281807, 7.827757], [7.147788, 6.230078, 7.096927], [8.720059, 4.16201, 6.292226], [7.151852, 2.000778, 5.757853]]}, "relaxed_by_dft_angstrom": {"symbols": ["W", "W", "W", "W", "W", "W", "W", "W", "W", "W", "W", "W", "W", "W", "W", "W", "W", "W", "W", "W", "W", "W", "W", "W", "W", "W", "W", "W", "W", "W", "W", "W", "W", "W", "W", "W", "W", "W", "W", "W", "W", "W", "W", "W", "W", "W", "W", "W", "W", "W", "W", "W", "W", "W", "W", "W", "W", "W", "W", "W", "W", "W", "W", "W", "W", "W", "W", "W", "Tc", "W", "W", "W", "W", "W", "W", "W", "W", "W", "W", "W", "W", "W", "W", "W"], "cell": [[9.5064, 0.0, 0.0], [0.0, 7.085652, 0.0], [0.0, 3.306638, 20.520443]], "positions": [[4.183911, 3.58973, 15.574114], [0.735217, 8.164022, 16.824411], [2.271254, 5.834298, 17.130589], [0.552608, 3.714519, 18.080924], [2.221327, 8.642435, 18.89036], [0.635796, 6.507565, 19.452213], [2.191552, 4.409412, 20.141132], [0.607411, 6.023164, 0.454919], [2.218185, 3.924103, 1.136837], [0.627257, 1.794564, 1.712776], [2.129356, 6.719583, 2.502179], [0.68101, 4.578644, 3.525883], [2.337639, 2.26188, 3.736185], [8.93151, 6.824735, 5.01085], [2.432506, 8.377594, 14.759474], [0.847692, 6.198976, 14.269854], [2.487005, 4.127525, 13.444597], [0.87903, 9.08543, 12.713407], [2.456008, 6.933275, 12.057058], [0.873329, 4.826394, 11.342052], [2.464372, 2.705514, 10.602546], [0.878557, 7.651228, 9.942585], [2.460215, 5.530815, 9.206563], [0.874073, 3.42406, 8.487544], [2.463248, 1.274976, 7.832361], [0.90216, 6.227458, 7.098062], [2.434636, 4.153726, 6.285033], [0.846568, 1.988837, 5.771435], [7.351738, 3.594603, 15.574463], [3.903181, 8.164501, 16.823386], [5.440406, 5.833555, 17.128042], [3.719539, 3.714902, 18.075536], [5.390872, 8.643511, 18.887449], [3.805024, 6.505387, 19.439861], [5.367841, 4.410331, 20.134715], [3.777454, 6.024608, 0.434372], [5.396283, 3.927533, 1.132689], [3.80647, 1.789638, 1.675082], [5.300032, 6.725185, 2.487703], [3.861193, 4.596864, 3.426985], [5.485072, 2.270617, 3.737432], [2.597374, 6.790867, 4.99302], [5.602535, 8.376205, 14.760272], [4.017031, 6.201853, 14.267681], [5.656553, 4.127204, 13.442643], [4.047896, 9.086213, 12.713649], [5.624555, 6.933626, 12.056338], [4.041959, 4.827205, 11.342715], [5.633005, 2.7056, 10.600649], [4.048832, 7.65106, 9.943425], [5.628403, 5.532196, 9.204604], [4.043881, 3.424085, 8.493167], [5.641998, 1.276401, 7.827471], [4.073852, 6.228338, 7.10649], [5.612837, 4.151413, 6.283826], [4.023506, 1.981042, 5.792444], [1.009163, 3.592137, 15.577949], [7.0761, 8.168458, 16.823968], [8.609481, 5.837982, 17.139522], [6.893454, 3.714123, 18.076543], [8.561051, 8.643593, 18.895998], [6.975508, 6.507902, 19.446434], [8.536298, 4.411963, 20.148706], [6.95068, 6.022574, 0.448698], [8.561289, 3.934248, 1.1456], [6.979895, 1.795133, 1.696608], [8.463578, 6.730442, 2.49911], [7.045386, 4.587939, 3.470014], [8.652758, 2.31795, 3.722758], [5.765036, 6.798043, 4.982297], [8.770754, 8.37651, 14.759945], [7.186609, 6.199559, 14.26975], [8.824964, 4.125558, 13.439302], [7.216982, 9.085219, 12.712797], [8.793203, 6.933218, 12.055923], [7.211197, 4.826677, 11.341305], [8.801487, 2.70631, 10.600337], [7.217515, 7.651242, 9.941074], [8.796605, 5.531441, 9.204253], [7.212837, 3.422436, 8.484775], [8.80289, 1.278765, 7.82568], [7.244188, 6.226724, 7.096255], [8.775401, 4.156008, 6.280425], [7.208414, 1.980305, 5.756622]]}}, {"cell": "Σ5(210) tilt boundary with one Tc", "site": "in place of one W, 0.1 Å from site 1, 12 neighbours at 2.48–3.19 Å and the next at 4.06", "energy_from_the_grain_eV": -0.762, "k_mesh": [4, 5, 2], "energy_eV": -868361.1353581756, "stress_GPa": [[3.6323, -0.0032, -0.0659], [-0.0032, 5.7692, -0.0514], [-0.0659, -0.0514, 0.2293]], "total_site_moment_bohr_magnetons": 0.0, "start_made_by": "relaxation in the learned potential PET-OMat", "start_angstrom": {"symbols": ["W", "W", "W", "W", "W", "W", "W", "W", "W", "W", "W", "W", "W", "W", "W", "W", "W", "W", "W", "W", "W", "W", "W", "W", "W", "W", "W", "W", "Tc", "W", "W", "W", "W", "W", "W", "W", "W", "W", "W", "W", "W", "W", "W", "W", "W", "W", "W", "W", "W", "W", "W", "W", "W", "W", "W", "W", "W", "W", "W", "W", "W", "W", "W", "W", "W", "W", "W", "W", "W", "W", "W", "W", "W", "W", "W", "W", "W", "W", "W", "W", "W", "W", "W", "W"], "cell": [[9.5064, 0.0, 0.0], [0.0, 7.085652, 0.0], [0.0, 3.306638, 20.520443]], "positions": [[4.003105, 3.582813, 15.55662], [0.778616, 8.157822, 16.821371], [2.358793, 5.7935, 17.120237], [0.773752, 3.684848, 18.077087], [2.354618, 8.602401, 18.890859], [0.769683, 6.469945, 19.419536], [2.352607, 4.371015, 20.134503], [0.766698, 5.99083, 0.426682], [2.356251, 3.890403, 1.129152], [0.766602, 1.75884, 1.663728], [2.344733, 6.681046, 2.490213], [0.773803, 4.575123, 3.429872], [2.365047, 2.214748, 3.73686], [8.736159, 6.804692, 5.01542], [2.376404, 8.403552, 14.774636], [0.791119, 6.234209, 14.273995], [2.381548, 4.169354, 13.474991], [0.791614, 9.120586, 12.729778], [2.376569, 6.971645, 12.069009], [0.794419, 4.860001, 11.35818], [2.377865, 2.741343, 10.622152], [0.793317, 7.685707, 9.960215], [2.376956, 5.562446, 9.224964], [0.792112, 3.453917, 8.506066], [2.378526, 1.304135, 7.850951], [0.796787, 6.259503, 7.121548], [2.375751, 4.181016, 6.298123], [0.791866, 2.017542, 5.796377], [7.149385, 3.559751, 15.506325], [3.951478, 8.157822, 16.821371], [5.529854, 5.804324, 17.084265], [3.915714, 3.684848, 18.077087], [5.524221, 8.608713, 18.883829], [3.942818, 6.469945, 19.419536], [5.529802, 4.368703, 20.110201], [3.938515, 5.99083, 0.426682], [5.526885, 3.889588, 1.123457], [3.942634, 1.75884, 1.663728], [5.516886, 6.680147, 2.485681], [3.943782, 4.575123, 3.429872], [5.535109, 2.215071, 3.735585], [2.396185, 6.804245, 5.018571], [5.553302, 8.4018, 14.77747], [3.960383, 6.234209, 14.273995], [5.56038, 4.165519, 13.480453], [3.965438, 9.120586, 12.729778], [5.545083, 6.967059, 12.075063], [3.959492, 4.860001, 11.35818], [5.546417, 2.741722, 10.6229], [3.962412, 7.685707, 9.960215], [5.546052, 5.562986, 9.224066], [3.961026, 3.453917, 8.506066], [5.547579, 1.304276, 7.850818], [3.966308, 6.259503, 7.121548], [5.544927, 4.181137, 6.297421], [3.960942, 2.017542, 5.796377], [0.789264, 3.582813, 15.55662], [7.118247, 8.11982, 16.82796], [8.694132, 5.804324, 17.084265], [7.097933, 3.679559, 17.97182], [8.691414, 8.608713, 18.883829], [7.109451, 6.460569, 19.410902], [8.681812, 4.368703, 20.110201], [7.105807, 5.994281, 0.414005], [8.692017, 3.889588, 1.123457], [7.107818, 1.759099, 1.661327], [8.678979, 6.680147, 2.485681], [7.111993, 4.575971, 3.425436], [8.701385, 2.215071, 3.735585], [5.562611, 6.804692, 5.01542], [8.705906, 8.4018, 14.77747], [7.128951, 6.232383, 14.275375], [8.709115, 4.165519, 13.480453], [7.131726, 9.113978, 12.723326], [8.714454, 6.967059, 12.075063], [7.130156, 4.85795, 11.363844], [8.715713, 2.741722, 10.6229], [7.131065, 7.683245, 9.960067], [8.71426, 5.562986, 9.224066], [7.129769, 3.453617, 8.507383], [8.715873, 1.304276, 7.850818], [7.134748, 6.258851, 7.119712], [8.712974, 4.181137, 6.297421], [7.129604, 2.016708, 5.79669]]}, "relaxed_by_dft_angstrom": {"symbols": ["W", "W", "W", "W", "W", "W", "W", "W", "W", "W", "W", "W", "W", "W", "W", "W", "W", "W", "W", "W", "W", "W", "W", "W", "W", "W", "W", "W", "Tc", "W", "W", "W", "W", "W", "W", "W", "W", "W", "W", "W", "W", "W", "W", "W", "W", "W", "W", "W", "W", "W", "W", "W", "W", "W", "W", "W", "W", "W", "W", "W", "W", "W", "W", "W", "W", "W", "W", "W", "W", "W", "W", "W", "W", "W", "W", "W", "W", "W", "W", "W", "W", "W", "W", "W"], "cell": [[9.5064, 0.0, 0.0], [0.0, 7.085652, 0.0], [0.0, 3.306638, 20.520443]], "positions": [[4.010154, 3.585738, 15.550669], [0.776593, 8.163474, 16.823417], [2.357185, 5.801622, 17.128696], [0.766004, 3.690137, 18.074633], [2.351333, 8.604048, 18.894206], [0.767455, 6.473684, 19.426054], [2.347923, 4.370429, 20.131937], [0.761651, 5.991867, 0.428969], [2.351503, 3.889261, 1.13288], [0.763921, 1.758138, 1.665848], [2.334573, 6.678922, 2.492499], [0.77037, 4.569398, 3.429547], [2.364433, 2.210926, 3.73968], [8.748191, 6.802575, 5.015826], [2.378112, 8.400753, 14.771932], [0.79148, 6.230616, 14.279373], [2.383368, 4.159885, 13.464472], [0.79185, 9.114926, 12.727818], [2.37927, 6.96622, 12.067501], [0.796481, 4.857659, 11.355474], [2.380316, 2.738504, 10.619206], [0.796671, 7.682639, 9.959675], [2.38008, 5.560586, 9.22184], [0.796809, 3.452938, 8.503341], [2.382147, 1.302672, 7.85138], [0.802461, 6.257413, 7.121844], [2.37868, 4.177699, 6.298918], [0.795409, 2.015313, 5.796617], [7.133383, 3.579327, 15.49745], [3.950296, 8.166725, 16.823981], [5.52901, 5.822218, 17.099658], [3.912513, 3.691078, 18.072782], [5.519613, 8.608707, 18.88784], [3.936877, 6.474128, 19.425344], [5.52369, 4.373024, 20.108284], [3.933049, 5.992619, 0.428204], [5.522007, 3.890047, 1.127396], [3.93782, 1.758003, 1.665313], [5.508576, 6.678064, 2.487995], [3.940331, 4.570147, 3.428094], [5.534484, 2.209581, 3.737632], [2.4082, 6.804155, 5.019083], [5.556058, 8.403249, 14.777548], [3.960359, 6.229004, 14.280132], [5.5584, 4.157074, 13.461905], [3.968421, 9.113576, 12.727122], [5.549676, 6.962048, 12.074943], [3.962097, 4.857634, 11.354987], [5.549654, 2.737051, 10.617835], [3.965003, 7.682542, 9.959584], [5.54943, 5.561134, 9.221072], [3.963765, 3.452993, 8.503361], [5.551259, 1.302273, 7.84962], [3.971042, 6.257627, 7.123243], [5.548076, 4.179585, 6.295706], [3.964411, 2.016302, 5.79684], [0.793402, 3.581819, 15.550665], [7.11787, 8.140726, 16.841947], [8.691394, 5.819136, 17.099197], [7.097015, 3.685028, 17.978702], [8.691335, 8.607353, 18.888436], [7.10516, 6.46759, 19.418559], [8.678274, 4.372595, 20.109791], [7.1005, 6.000153, 0.415798], [8.686623, 3.889668, 1.127354], [7.103919, 1.758335, 1.661503], [8.669591, 6.677911, 2.487472], [7.108292, 4.572527, 3.418736], [8.700211, 2.2099, 3.737804], [5.567978, 6.802491, 5.01649], [8.702701, 8.409896, 14.778694], [7.130393, 6.24505, 14.270856], [8.712906, 4.159723, 13.469622], [7.133489, 9.109035, 12.717407], [8.716051, 6.962988, 12.076045], [7.133559, 4.855047, 11.358727], [8.717995, 2.737674, 10.619099], [7.134299, 7.680454, 9.958904], [8.71802, 5.561342, 9.221118], [7.133828, 3.452767, 8.504413], [8.719861, 1.302362, 7.849483], [7.139986, 6.257185, 7.118124], [8.716073, 4.179409, 6.295306], [7.132853, 2.015355, 5.797302]]}}, {"cell": "Σ5(210) tilt boundary with one Tc", "site": "in place of one W, 0.0 Å from site 4, 12 neighbours at 2.48–3.20 Å and the next at 4.05", "energy_from_the_grain_eV": -0.648, "k_mesh": [4, 5, 2], "energy_eV": -868361.0208865226, "stress_GPa": [[3.7552, -0.0095, -0.0611], [-0.0095, 5.7689, -0.2015], [-0.0611, -0.2015, 0.2226]], "total_site_moment_bohr_magnetons": 0.0, "start_made_by": "relaxation in the learned potential PET-OMat", "start_angstrom": {"symbols": ["W", "W", "W", "Tc", "W", "W", "W", "W", "W", "W", "W", "W", "W", "W", "W", "W", "W", "W", "W", "W", "W", "W", "W", "W", "W", "W", "W", "W", "W", "W", "W", "W", "W", "W", "W", "W", "W", "W", "W", "W", "W", "W", "W", "W", "W", "W", "W", "W", "W", "W", "W", "W", "W", "W", "W", "W", "W", "W", "W", "W", "W", "W", "W", "W", "W", "W", "W", "W", "W", "W", "W", "W", "W", "W", "W", "W", "W", "W", "W", "W", "W", "W", "W", "W"], "cell": [[9.5064, 0.0, 0.0], [0.0, 7.085652, 0.0], [0.0, 3.306638, 20.520443]], "positions": [[4.02097, 3.585569, 15.539619], [0.780646, 8.132115, 16.819681], [2.360625, 5.808237, 17.049408], [0.760332, 3.661619, 18.119703], [2.350068, 8.609679, 18.881853], [0.77185, 6.461751, 19.401515], [2.348102, 4.372109, 20.113243], [0.768206, 5.987519, 0.427784], [2.355887, 3.889445, 1.116449], [0.770217, 1.760995, 1.659689], [2.34597, 6.684154, 2.482205], [0.774392, 4.577733, 3.426431], [2.364265, 2.219862, 3.733123], [8.735719, 6.804748, 5.013533], [2.376081, 8.403514, 14.778157], [0.79135, 6.226612, 14.283671], [2.374262, 4.163624, 13.490206], [0.794125, 9.118991, 12.737232], [2.375184, 6.965656, 12.071058], [0.792555, 4.854374, 11.367121], [2.376043, 2.737531, 10.62137], [0.793464, 7.681484, 9.961388], [2.375357, 5.559723, 9.222163], [0.792168, 3.451197, 8.506406], [2.378217, 1.302142, 7.848403], [0.797147, 6.257451, 7.119826], [2.37553, 4.179951, 6.295863], [0.792003, 2.015938, 5.794281], [7.108999, 3.585569, 15.539619], [3.947093, 8.163838, 16.825626], [5.527592, 5.797681, 17.130562], [3.90919, 3.69234, 18.058013], [5.523417, 8.61334, 18.887698], [3.938124, 6.470201, 19.415737], [5.521406, 4.375462, 20.11945], [3.934991, 5.994411, 0.420457], [5.52505, 3.892869, 1.122419], [3.940444, 1.76146, 1.665543], [5.513532, 6.682762, 2.483891], [3.943239, 4.578404, 3.426798], [5.533846, 2.219927, 3.732894], [2.39425, 6.804748, 5.013533], [5.545203, 8.384183, 14.768594], [3.958046, 6.236455, 14.271312], [5.550347, 4.160494, 13.440881], [3.959951, 9.114584, 12.72371], [5.545368, 6.965174, 12.063244], [3.956076, 4.855045, 11.358331], [5.546664, 2.735683, 10.613784], [3.961665, 7.680591, 9.957347], [5.545755, 5.559143, 9.21948], [3.960136, 3.450943, 8.505396], [5.547325, 1.301438, 7.846545], [3.965416, 6.256858, 7.118754], [5.54455, 4.17961, 6.294684], [3.959998, 2.015484, 5.794251], [0.811784, 3.577042, 15.655761], [7.1206, 8.163838, 16.825626], [8.69456, 5.808237, 17.049408], [7.117875, 3.69234, 18.058013], [8.696767, 8.609679, 18.881853], [7.111977, 6.470201, 19.415737], [8.694711, 4.372109, 20.113243], [7.107822, 5.994411, 0.420457], [8.694213, 3.889445, 1.116449], [7.106391, 1.76146, 1.665543], [8.681095, 6.684154, 2.482205], [7.111946, 4.578404, 3.426798], [8.703427, 2.219862, 3.733123], [5.564984, 6.805775, 5.014221], [8.714326, 8.403514, 14.778157], [7.131055, 6.236455, 14.271312], [8.726433, 4.163624, 13.490206], [7.1347, 9.114584, 12.72371], [8.715553, 6.965656, 12.071058], [7.135435, 4.855045, 11.358331], [8.717286, 2.737531, 10.62137], [7.131664, 7.680591, 9.957347], [8.716154, 5.559723, 9.222163], [7.130601, 3.450943, 8.505396], [8.716434, 1.302142, 7.848403], [7.135279, 6.256858, 7.118754], [8.713571, 4.179951, 6.295863], [7.130409, 2.015484, 5.794251]]}, "relaxed_by_dft_angstrom": {"symbols": ["W", "W", "W", "Tc", "W", "W", "W", "W", "W", "W", "W", "W", "W", "W", "W", "W", "W", "W", "W", "W", "W", "W", "W", "W", "W", "W", "W", "W", "W", "W", "W", "W", "W", "W", "W", "W", "W", "W", "W", "W", "W", "W", "W", "W", "W", "W", "W", "W", "W", "W", "W", "W", "W", "W", "W", "W", "W", "W", "W", "W", "W", "W", "W", "W", "W", "W", "W", "W", "W", "W", "W", "W", "W", "W", "W", "W", "W", "W", "W", "W", "W", "W", "W", "W"], "cell": [[9.5064, 0.0, 0.0], [0.0, 7.085652, 0.0], [0.0, 3.306638, 20.520443]], "positions": [[4.016248, 3.590152, 15.53407], [0.775828, 8.149231, 16.821049], [2.356824, 5.826659, 17.087439], [0.745359, 3.685405, 18.103409], [2.341426, 8.620941, 18.884851], [0.760779, 6.478544, 19.413706], [2.334063, 4.381199, 20.11088], [0.754993, 5.999821, 0.427618], [2.343908, 3.896521, 1.120717], [0.760071, 1.765766, 1.659935], [2.326675, 6.68735, 2.481462], [0.766238, 4.576806, 3.422012], [2.361667, 2.218042, 3.736564], [8.756727, 6.804061, 5.01467], [2.379828, 8.39199, 14.773678], [0.796177, 6.216505, 14.288186], [2.38205, 4.149823, 13.470331], [0.799827, 9.106119, 12.730141], [2.381548, 6.954401, 12.07079], [0.798891, 4.848195, 11.360046], [2.383596, 2.729342, 10.61654], [0.800201, 7.673868, 9.960793], [2.382358, 5.554294, 9.218904], [0.79948, 3.446331, 8.504967], [2.385794, 1.297462, 7.847134], [0.8073, 6.253263, 7.119803], [2.380679, 4.176668, 6.293134], [0.798172, 2.012606, 5.79492], [7.12642, 3.587892, 15.53383], [3.940935, 8.17615, 16.826321], [5.523065, 5.805, 17.131785], [3.905869, 3.703245, 18.056626], [5.515204, 8.623928, 18.890425], [3.926572, 6.482997, 19.417604], [5.508134, 4.385164, 20.125011], [3.92211, 6.003989, 0.42107], [5.513396, 3.9013, 1.127213], [3.929127, 1.76684, 1.666269], [5.492423, 6.686162, 2.489665], [3.935338, 4.579068, 3.428147], [5.530526, 2.220459, 3.734729], [2.413199, 6.804904, 5.01364], [5.548967, 8.389549, 14.768188], [3.963554, 6.227719, 14.275428], [5.556745, 4.153047, 13.435563], [3.967269, 9.105059, 12.722327], [5.551953, 6.956762, 12.063698], [3.965434, 4.848742, 11.354529], [5.55311, 2.729072, 10.610059], [3.968602, 7.673906, 9.956673], [5.552522, 5.554152, 9.216115], [3.967481, 3.446445, 8.503402], [5.554968, 1.29665, 7.845765], [3.975637, 6.251515, 7.116656], [5.550544, 4.174409, 6.293219], [3.966363, 2.011733, 5.794725], [0.827599, 3.557223, 15.630895], [7.12373, 8.173102, 16.826223], [8.693178, 5.818686, 17.097647], [7.088693, 3.700849, 18.059805], [8.689219, 8.623863, 18.885318], [7.102897, 6.482308, 19.417979], [8.681415, 4.381303, 20.115808], [7.094419, 6.003549, 0.422358], [8.682926, 3.897163, 1.121425], [7.096944, 1.766338, 1.666578], [8.660798, 6.686902, 2.482855], [7.103025, 4.577402, 3.427012], [8.700227, 2.21722, 3.736368], [5.585809, 6.807712, 5.018332], [8.718177, 8.393058, 14.773516], [7.133486, 6.22751, 14.273996], [8.732113, 4.149977, 13.473994], [7.138688, 9.105063, 12.721785], [8.722485, 6.954593, 12.071255], [7.139074, 4.848743, 11.354594], [8.722726, 2.729554, 10.617244], [7.138306, 7.673932, 9.956763], [8.723018, 5.554332, 9.219348], [7.137896, 3.446318, 8.503581], [8.724271, 1.29762, 7.84754], [7.145804, 6.251639, 7.117985], [8.7199, 4.17647, 6.293289], [7.136468, 2.011829, 5.79477]]}}], "run_times": ["r²SCAN equation of state in the DFT code (1 atoms): 12 s on 16 vCPUs (Intel Xeon).", "vibrations with the learned potential PET-OMat (128 atoms): 84 s on 16 vCPUs (AMD EPYC).", "search for sites, and vibrations, with the learned potential PET-OMat, 4 runs (84 to 128 atoms): 138 to 222 s each on 16 vCPUs (AMD EPYC, Intel Xeon).", "r²SCAN relaxation, 10 runs (84 to 128 atoms): 60 to 1,814 s each on 16 vCPUs (AMD EPYC, Intel Xeon).", "search for the boundary's structure with the learned potential PET-OMat, 3 runs (84 to 108 atoms): 39 to 58 s each on 16 vCPUs (AMD EPYC, Intel Xeon).", "r²SCAN relaxation, 4 runs (96 atoms): 114 to 260 s each on 60 vCPUs (AMD EPYC)."]}